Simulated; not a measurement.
{"series": "XPS shifts: added H atoms in amorphous In–Ga–Zn oxide (In:Ga:Zn = 1:4:1)", "what_changes": "the site", "about": "These values are gathered from the members' own records, and the series may have further members that aren't given here. A pair of members is compared in the methods that have both. The methods disagree on it if two put it in opposite orders, each by more than any stated margin, and it's otherwise too close to tell if one is within that margin. Signs are counted likewise. A percentage is null where the mean size is within the margin. Agreement between methods doesn't show that they're right.", "quantities": [{"quantity": "the change from the perfect film in the mean initial-state shift of the O within 4 Å of the defect at charge −1, in eV", "methods_and_checks": ["Plane-wave PAW DFT in VASP 6.6.1, with the potentials In_d, Ga_d_GW, Zn, O and H, at 450 eV, in a periodic amorphous cell of about 72 metal atoms, made self-consistent at the one k-point (¼, ¼, ¼). Each run begins with a rough one in PBEsol, which in a charged cell gives a BRMIX warning, as it starts from neutral atoms. Every run is a single point at a structure that r²SCAN relaxed in our DFT code, in a cell that a learned potential had quenched. A defect's structure is a minimum from a search about one site. It needn't be the lowest there, nor its charge the stable one. The cell has one defect for about 100 O, and a uniform background cancels any charge. Its O are matched to the perfect film's by the least movement, which also names any vacant site, and a distance from the defect is from the nearest of that site and its H. r²SCAN and LAK are meta-GGAs, and HSE06 is a screened hybrid. A shift is a core electron's binding energy, as XPS sees it, less its element's mean in the perfect cell. An initial-state shift has no hole, and is that of the depth of r²SCAN's 1s level, for the metals too. A shift with the hole comes from the cost in total energy of taking an electron from one atom's O 1s, In 3d, Ga 2p or Zn 2p shell and out of the cell, while the valence electrons relax, without spin, and the atoms and the other core electrons are held. That cost less the 1s level's depth is set against its mean over eight O, or two atoms of that metal, drawn at random from the perfect cell, and the difference is added to the initial-state shift. A defect's cell is aligned with the perfect one on the levels of the half of the atoms that lie furthest from the defect. The atoms described are any hydroxyl's O, the nearest metal to any H on metal and, where electrons are trapped, the nearby metal or pair of metals whose spheres gain most s electrons in r²SCAN. Beside an H, those must also match the metals that hold the electrons in our DFT code. If that leaves no O or no metal, the most changed one is added, which is that within 4 Å whose 1s level the defect moves most, up or down. In, Ga and Zn count as bonded to O within 2.65, 2.35 and 2.5 Å, and to H within 2.45, 2.2 and 2.25, and H to O within 1.3. An initial-state shift can have the wrong sign beside a defect: in our first 450 or so defects, r²SCAN's hole added 0.4 to 1.0 eV at a hydroxyl, and took 0.3 to 1.0 eV from a metal with trapped electrons, 0.2 ± 0.1 from a hydride's metal and 0.1 ± 0.2 from an O beside a vacancy. Beside a charged defect that was alone, with no free carriers, the shifts would be roughly 0.2 eV higher for each positive charge and lower for each negative one, which can be 100% of them, and that isn't added. The few drawn atoms leave the zero of the shifts with a hole unsure by about 0.04 eV, or 8% of a shift of 0.5 eV. In five defects' cells, a cutoff of 600 eV or four k-points moved r²SCAN's shifts by at most 0.01 eV, or 2% of their mean size. Between gases, such shifts were within about 5% of those of PySCF with all electrons, though each metal had only two or three gases. No larger cell was tried, and no second code has repeated a film. Against hydroxyls' measured O 1s shifts in eight crystalline hydroxides and oxyhydroxides, r²SCAN's were 14% (0.16 eV) off on average, mostly too small, which passes our bar of 25%. LAK's and HSE06's were 12% off. In amorphous InGaZnO₄, ZnGa₂O₄ and ZnAl₂O₄, seven separations of O 1s from a metal's line, less the same in that metal's own oxide, were 92% (0.23 eV) off in r²SCAN, which misses that bar, though the sources themselves scatter by 0.1 to 0.3 eV. The shifts of metal–metal bonds in GaSe and InSe had the right sign and were 33% too small, but are too few for a test. No shift at a vacancy or a hydride was checked."], "members": [{"member": "cell 1, site 108", "note": "Its form is of a sort that usually isn't the lowest at this charge.", "r²SCAN": -0.2}, {"member": "cell 1, site 158", "note": "Its form leaves a lasting rearrangement of the film. Its form is of a sort that usually isn't the lowest at this charge.", "r²SCAN": 0.03}, {"member": "cell 1, site 78", "note": "Its form is of a sort that usually isn't the lowest at this charge.", "r²SCAN": -0.2}, {"member": "cell 1, site 95", "note": "Its form is of a sort that usually isn't the lowest at this charge.", "r²SCAN": -0.26}, {"member": "cell 2, site 112", "note": "Its form leaves a lasting rearrangement of the film. Its form is of a sort that usually isn't the lowest at this charge."}, {"member": "cell 2, site 131", "note": "Its form is of a sort that usually isn't the lowest at this charge."}, {"member": "cell 2, site 164", "note": "Its form is of a sort that usually isn't the lowest at this charge.", "r²SCAN": -0.09}, {"member": "cell 2, site 75", "note": "Its form is of a sort that usually isn't the lowest at this charge.", "r²SCAN": -0.26}, {"member": "cell 3, site 107", "note": "Its form is of a sort that usually isn't the lowest at this charge."}, {"member": "cell 3, site 129", "note": "Its form leaves a lasting rearrangement of the film. Its form is of a sort that usually isn't the lowest at this charge.", "r²SCAN": -0.04}, {"member": "cell 3, site 134", "note": "Its form is of a sort that usually isn't the lowest at this charge."}, {"member": "cell 3, site 72", "note": "Its form is of a sort that usually isn't the lowest at this charge.", "r²SCAN": -0.2}, {"member": "cell 4, site 108", "note": "Its form is of a sort that usually isn't the lowest at this charge.", "r²SCAN": -0.19}, {"member": "cell 4, site 112", "note": "Its form is of a sort that usually isn't the lowest at this charge.", "r²SCAN": -0.08}, {"member": "cell 4, site 149", "note": "Its form is of a sort that usually isn't the lowest at this charge."}, {"member": "cell 4, site 159", "note": "Its form is of a sort that usually isn't the lowest at this charge."}, {"member": "cell 5, site 133", "note": "Its form is of a sort that usually isn't the lowest at this charge.", "r²SCAN": -0.22}, {"member": "cell 5, site 136", "note": "Its form is of a sort that usually isn't the lowest at this charge.", "r²SCAN": -0.09}, {"member": "cell 5, site 144", "note": "Its form is of a sort that usually isn't the lowest at this charge.", "r²SCAN": -0.1}, {"member": "cell 5, site 85", "note": "Its form is of a sort that usually isn't the lowest at this charge.", "r²SCAN": -0.24}, {"member": "cell 6, site 126", "note": "Its form leaves a lasting rearrangement of the film. Its form is of a sort that usually isn't the lowest at this charge.", "r²SCAN": -0.04}, {"member": "cell 6, site 131", "note": "Its form leaves a lasting rearrangement of the film. Its form is of a sort that usually isn't the lowest at this charge.", "r²SCAN": -0.08}, {"member": "cell 6, site 136", "note": "Its form is of a sort that usually isn't the lowest at this charge.", "r²SCAN": -0.17}, {"member": "cell 6, site 145", "note": "Its form is of a sort that usually isn't the lowest at this charge."}, {"member": "cell 7, site 128", "note": "Its form leaves a lasting rearrangement of the film. Its form is of a sort that usually isn't the lowest at this charge."}, {"member": "cell 7, site 161", "note": "Its form leaves a lasting rearrangement of the film. Its form is of a sort that usually isn't the lowest at this charge.", "r²SCAN": -0.09}, {"member": "cell 7, site 170", "note": "Its form leaves a lasting rearrangement of the film. Its form is of a sort that usually isn't the lowest at this charge.", "r²SCAN": -0.21}, {"member": "cell 7, site 89", "note": "Its form leaves a lasting rearrangement of the film. Its form is of a sort that usually isn't the lowest at this charge.", "r²SCAN": -0.01}, {"member": "cell 8, site 169", "note": "Its form leaves a lasting rearrangement of the film. Its form lies over another that a wider search found at its site. Its form is of a sort that usually isn't the lowest at this charge.", "r²SCAN": -0.05}, {"member": "cell 8, site 73", "note": "Its form leaves a lasting rearrangement of the film. Its form is of a sort that usually isn't the lowest at this charge.", "r²SCAN": -0.03}, {"member": "cell 8, site 82", "note": "Its form is of a sort that usually isn't the lowest at this charge."}, {"member": "cell 8, site 91", "note": "Its form is of a sort that usually isn't the lowest at this charge."}]}, {"quantity": "the change from the perfect film in the number of the cell's O with an initial-state shift of over +0.8 eV at charge −1", "methods_and_checks": ["Plane-wave PAW DFT in VASP 6.6.1, with the potentials In_d, Ga_d_GW, Zn, O and H, at 450 eV, in a periodic amorphous cell of about 72 metal atoms, made self-consistent at the one k-point (¼, ¼, ¼). Each run begins with a rough one in PBEsol, which in a charged cell gives a BRMIX warning, as it starts from neutral atoms. Every run is a single point at a structure that r²SCAN relaxed in our DFT code, in a cell that a learned potential had quenched. A defect's structure is a minimum from a search about one site. It needn't be the lowest there, nor its charge the stable one. The cell has one defect for about 100 O, and a uniform background cancels any charge. Its O are matched to the perfect film's by the least movement, which also names any vacant site, and a distance from the defect is from the nearest of that site and its H. r²SCAN and LAK are meta-GGAs, and HSE06 is a screened hybrid. A shift is a core electron's binding energy, as XPS sees it, less its element's mean in the perfect cell. An initial-state shift has no hole, and is that of the depth of r²SCAN's 1s level, for the metals too. A shift with the hole comes from the cost in total energy of taking an electron from one atom's O 1s, In 3d, Ga 2p or Zn 2p shell and out of the cell, while the valence electrons relax, without spin, and the atoms and the other core electrons are held. That cost less the 1s level's depth is set against its mean over eight O, or two atoms of that metal, drawn at random from the perfect cell, and the difference is added to the initial-state shift. A defect's cell is aligned with the perfect one on the levels of the half of the atoms that lie furthest from the defect. The atoms described are any hydroxyl's O, the nearest metal to any H on metal and, where electrons are trapped, the nearby metal or pair of metals whose spheres gain most s electrons in r²SCAN. Beside an H, those must also match the metals that hold the electrons in our DFT code. If that leaves no O or no metal, the most changed one is added, which is that within 4 Å whose 1s level the defect moves most, up or down. In, Ga and Zn count as bonded to O within 2.65, 2.35 and 2.5 Å, and to H within 2.45, 2.2 and 2.25, and H to O within 1.3. An initial-state shift can have the wrong sign beside a defect: in our first 450 or so defects, r²SCAN's hole added 0.4 to 1.0 eV at a hydroxyl, and took 0.3 to 1.0 eV from a metal with trapped electrons, 0.2 ± 0.1 from a hydride's metal and 0.1 ± 0.2 from an O beside a vacancy. Beside a charged defect that was alone, with no free carriers, the shifts would be roughly 0.2 eV higher for each positive charge and lower for each negative one, which can be 100% of them, and that isn't added. The few drawn atoms leave the zero of the shifts with a hole unsure by about 0.04 eV, or 8% of a shift of 0.5 eV. In five defects' cells, a cutoff of 600 eV or four k-points moved r²SCAN's shifts by at most 0.01 eV, or 2% of their mean size. Between gases, such shifts were within about 5% of those of PySCF with all electrons, though each metal had only two or three gases. No larger cell was tried, and no second code has repeated a film. Against hydroxyls' measured O 1s shifts in eight crystalline hydroxides and oxyhydroxides, r²SCAN's were 14% (0.16 eV) off on average, mostly too small, which passes our bar of 25%. LAK's and HSE06's were 12% off. In amorphous InGaZnO₄, ZnGa₂O₄ and ZnAl₂O₄, seven separations of O 1s from a metal's line, less the same in that metal's own oxide, were 92% (0.23 eV) off in r²SCAN, which misses that bar, though the sources themselves scatter by 0.1 to 0.3 eV. The shifts of metal–metal bonds in GaSe and InSe had the right sign and were 33% too small, but are too few for a test. No shift at a vacancy or a hydride was checked."], "members": [{"member": "cell 1, site 108", "note": "Its form is of a sort that usually isn't the lowest at this charge.", "r²SCAN": -2.0}, {"member": "cell 1, site 158", "note": "Its form leaves a lasting rearrangement of the film. Its form is of a sort that usually isn't the lowest at this charge.", "r²SCAN": 0.0}, {"member": "cell 1, site 78", "note": "Its form is of a sort that usually isn't the lowest at this charge.", "r²SCAN": -1.0}, {"member": "cell 1, site 95", "note": "Its form is of a sort that usually isn't the lowest at this charge.", "r²SCAN": 0.0}, {"member": "cell 2, site 112", "note": "Its form leaves a lasting rearrangement of the film. Its form is of a sort that usually isn't the lowest at this charge.", "r²SCAN": 1.0}, {"member": "cell 2, site 131", "note": "Its form is of a sort that usually isn't the lowest at this charge.", "r²SCAN": 0.0}, {"member": "cell 2, site 164", "note": "Its form is of a sort that usually isn't the lowest at this charge.", "r²SCAN": 1.0}, {"member": "cell 2, site 75", "note": "Its form is of a sort that usually isn't the lowest at this charge.", "r²SCAN": 0.0}, {"member": "cell 3, site 107", "note": "Its form is of a sort that usually isn't the lowest at this charge.", "r²SCAN": 0.0}, {"member": "cell 3, site 129", "note": "Its form leaves a lasting rearrangement of the film. Its form is of a sort that usually isn't the lowest at this charge.", "r²SCAN": 0.0}, {"member": "cell 3, site 134", "note": "Its form is of a sort that usually isn't the lowest at this charge.", "r²SCAN": 1.0}, {"member": "cell 3, site 72", "note": "Its form is of a sort that usually isn't the lowest at this charge.", "r²SCAN": 0.0}, {"member": "cell 4, site 108", "note": "Its form is of a sort that usually isn't the lowest at this charge.", "r²SCAN": -2.0}, {"member": "cell 4, site 112", "note": "Its form is of a sort that usually isn't the lowest at this charge.", "r²SCAN": 1.0}, {"member": "cell 4, site 149", "note": "Its form is of a sort that usually isn't the lowest at this charge.", "r²SCAN": -3.0}, {"member": "cell 4, site 159", "note": "Its form is of a sort that usually isn't the lowest at this charge.", "r²SCAN": 0.0}, {"member": "cell 5, site 133", "note": "Its form is of a sort that usually isn't the lowest at this charge.", "r²SCAN": 0.0}, {"member": "cell 5, site 136", "note": "Its form is of a sort that usually isn't the lowest at this charge.", "r²SCAN": 0.0}, {"member": "cell 5, site 144", "note": "Its form is of a sort that usually isn't the lowest at this charge.", "r²SCAN": -1.0}, {"member": "cell 5, site 85", "note": "Its form is of a sort that usually isn't the lowest at this charge.", "r²SCAN": -2.0}, {"member": "cell 6, site 126", "note": "Its form leaves a lasting rearrangement of the film. Its form is of a sort that usually isn't the lowest at this charge.", "r²SCAN": 0.0}, {"member": "cell 6, site 131", "note": "Its form leaves a lasting rearrangement of the film. Its form is of a sort that usually isn't the lowest at this charge.", "r²SCAN": 1.0}, {"member": "cell 6, site 136", "note": "Its form is of a sort that usually isn't the lowest at this charge.", "r²SCAN": 0.0}, {"member": "cell 6, site 145", "note": "Its form is of a sort that usually isn't the lowest at this charge.", "r²SCAN": -1.0}, {"member": "cell 7, site 128", "note": "Its form leaves a lasting rearrangement of the film. Its form is of a sort that usually isn't the lowest at this charge.", "r²SCAN": -2.0}, {"member": "cell 7, site 161", "note": "Its form leaves a lasting rearrangement of the film. Its form is of a sort that usually isn't the lowest at this charge.", "r²SCAN": 0.0}, {"member": "cell 7, site 170", "note": "Its form leaves a lasting rearrangement of the film. Its form is of a sort that usually isn't the lowest at this charge.", "r²SCAN": 0.0}, {"member": "cell 7, site 89", "note": "Its form leaves a lasting rearrangement of the film. Its form is of a sort that usually isn't the lowest at this charge.", "r²SCAN": -1.0}, {"member": "cell 8, site 169", "note": "Its form leaves a lasting rearrangement of the film. Its form lies over another that a wider search found at its site. Its form is of a sort that usually isn't the lowest at this charge.", "r²SCAN": 1.0}, {"member": "cell 8, site 73", "note": "Its form leaves a lasting rearrangement of the film. Its form is of a sort that usually isn't the lowest at this charge.", "r²SCAN": 1.0}, {"member": "cell 8, site 82", "note": "Its form is of a sort that usually isn't the lowest at this charge.", "r²SCAN": 0.0}, {"member": "cell 8, site 91", "note": "Its form is of a sort that usually isn't the lowest at this charge.", "r²SCAN": 1.0}]}, {"quantity": "the change from the perfect film in the mean initial-state shift of the O other than a hydroxyl's within 4 Å of the defect at charge −1 (with two electrons trapped on metals), in eV", "methods_and_checks": ["Plane-wave PAW DFT in VASP 6.6.1, with the potentials In_d, Ga_d_GW, Zn, O and H, at 450 eV, in a periodic amorphous cell of about 72 metal atoms, made self-consistent at the one k-point (¼, ¼, ¼). Each run begins with a rough one in PBEsol, which in a charged cell gives a BRMIX warning, as it starts from neutral atoms. Every run is a single point at a structure that r²SCAN relaxed in our DFT code, in a cell that a learned potential had quenched. A defect's structure is a minimum from a search about one site. It needn't be the lowest there, nor its charge the stable one. The cell has one defect for about 100 O, and a uniform background cancels any charge. Its O are matched to the perfect film's by the least movement, which also names any vacant site, and a distance from the defect is from the nearest of that site and its H. r²SCAN and LAK are meta-GGAs, and HSE06 is a screened hybrid. A shift is a core electron's binding energy, as XPS sees it, less its element's mean in the perfect cell. An initial-state shift has no hole, and is that of the depth of r²SCAN's 1s level, for the metals too. A shift with the hole comes from the cost in total energy of taking an electron from one atom's O 1s, In 3d, Ga 2p or Zn 2p shell and out of the cell, while the valence electrons relax, without spin, and the atoms and the other core electrons are held. That cost less the 1s level's depth is set against its mean over eight O, or two atoms of that metal, drawn at random from the perfect cell, and the difference is added to the initial-state shift. A defect's cell is aligned with the perfect one on the levels of the half of the atoms that lie furthest from the defect. The atoms described are any hydroxyl's O, the nearest metal to any H on metal and, where electrons are trapped, the nearby metal or pair of metals whose spheres gain most s electrons in r²SCAN. Beside an H, those must also match the metals that hold the electrons in our DFT code. If that leaves no O or no metal, the most changed one is added, which is that within 4 Å whose 1s level the defect moves most, up or down. In, Ga and Zn count as bonded to O within 2.65, 2.35 and 2.5 Å, and to H within 2.45, 2.2 and 2.25, and H to O within 1.3. An initial-state shift can have the wrong sign beside a defect: in our first 450 or so defects, r²SCAN's hole added 0.4 to 1.0 eV at a hydroxyl, and took 0.3 to 1.0 eV from a metal with trapped electrons, 0.2 ± 0.1 from a hydride's metal and 0.1 ± 0.2 from an O beside a vacancy. Beside a charged defect that was alone, with no free carriers, the shifts would be roughly 0.2 eV higher for each positive charge and lower for each negative one, which can be 100% of them, and that isn't added. The few drawn atoms leave the zero of the shifts with a hole unsure by about 0.04 eV, or 8% of a shift of 0.5 eV. In five defects' cells, a cutoff of 600 eV or four k-points moved r²SCAN's shifts by at most 0.01 eV, or 2% of their mean size. Between gases, such shifts were within about 5% of those of PySCF with all electrons, though each metal had only two or three gases. No larger cell was tried, and no second code has repeated a film. Against hydroxyls' measured O 1s shifts in eight crystalline hydroxides and oxyhydroxides, r²SCAN's were 14% (0.16 eV) off on average, mostly too small, which passes our bar of 25%. LAK's and HSE06's were 12% off. In amorphous InGaZnO₄, ZnGa₂O₄ and ZnAl₂O₄, seven separations of O 1s from a metal's line, less the same in that metal's own oxide, were 92% (0.23 eV) off in r²SCAN, which misses that bar, though the sources themselves scatter by 0.1 to 0.3 eV. The shifts of metal–metal bonds in GaSe and InSe had the right sign and were 33% too small, but are too few for a test. No shift at a vacancy or a hydride was checked."], "members": [{"member": "cell 1, site 108", "note": "Its form leaves a lasting rearrangement of the film. Its form is of a sort that in HSE06 is almost never as stable as charge +1, except in Ga-rich films with no In.", "r²SCAN": -0.19}, {"member": "cell 1, site 158", "note": "Its form is of a sort that in HSE06 is almost never as stable as charge +1, except in Ga-rich films with no In.", "r²SCAN": -0.06}, {"member": "cell 1, site 78", "note": "Its form is of a sort that in HSE06 is almost never as stable as charge +1, except in Ga-rich films with no In."}, {"member": "cell 1, site 95", "note": "Its form is shallow in r²SCAN, and may ionise in a larger cell. Its form is of a sort that in HSE06 is almost never as stable as charge +1, except in Ga-rich films with no In.", "r²SCAN": 0.02}, {"member": "cell 2, site 112", "note": "Its form leaves a lasting rearrangement of the film. Its form is of a sort that in HSE06 is almost never as stable as charge +1, except in Ga-rich films with no In."}, {"member": "cell 2, site 131", "note": "Its form leaves a lasting rearrangement of the film. Its form is of a sort that in HSE06 is almost never as stable as charge +1, except in Ga-rich films with no In.", "r²SCAN": -0.05}, {"member": "cell 2, site 164", "note": "Its form is shallow in r²SCAN, and may ionise in a larger cell. Its form lies over another that a wider search found at its site. Its form is of a sort that in HSE06 is almost never as stable as charge +1, except in Ga-rich films with no In.", "r²SCAN": -0.07}, {"member": "cell 2, site 75", "note": "Its form leaves a lasting rearrangement of the film. Its form is of a sort that in HSE06 is almost never as stable as charge +1, except in Ga-rich films with no In.", "r²SCAN": -0.2}, {"member": "cell 3, site 107", "note": "Its form is of a sort that in HSE06 is almost never as stable as charge +1, except in Ga-rich films with no In."}, {"member": "cell 3, site 129", "note": "Its form leaves a lasting rearrangement of the film. Its form is of a sort that in HSE06 is almost never as stable as charge +1, except in Ga-rich films with no In.", "r²SCAN": 0.01}, {"member": "cell 3, site 134", "note": "Its form is shallow in r²SCAN, and may ionise in a larger cell. Its form is of a sort that in HSE06 is almost never as stable as charge +1, except in Ga-rich films with no In.", "r²SCAN": -0.09}, {"member": "cell 3, site 72", "note": "Its form lies over another that a wider search found at its site. Its form is of a sort that in HSE06 is almost never as stable as charge +1, except in Ga-rich films with no In.", "r²SCAN": -0.01}, {"member": "cell 4, site 108", "note": "Its form leaves a lasting rearrangement of the film. Its form is of a sort that in HSE06 is almost never as stable as charge +1, except in Ga-rich films with no In.", "r²SCAN": -0.07}, {"member": "cell 4, site 112", "note": "Its form is of a sort that in HSE06 is almost never as stable as charge +1, except in Ga-rich films with no In.", "r²SCAN": 0.06}, {"member": "cell 4, site 149", "note": "Its form is shallow in r²SCAN, and may ionise in a larger cell. Its form is of a sort that in HSE06 is almost never as stable as charge +1, except in Ga-rich films with no In.", "r²SCAN": -0.02}, {"member": "cell 4, site 159", "note": "Its form is shallow in r²SCAN, and may ionise in a larger cell. Its form leaves a lasting rearrangement of the film. Its form is of a sort that in HSE06 is almost never as stable as charge +1, except in Ga-rich films with no In.", "r²SCAN": -0.22}, {"member": "cell 5, site 133", "note": "Its form leaves a lasting rearrangement of the film. Its form is of a sort that in HSE06 is almost never as stable as charge +1, except in Ga-rich films with no In.", "r²SCAN": -0.37}, {"member": "cell 5, site 136", "note": "Its form leaves a lasting rearrangement of the film. Its form is of a sort that in HSE06 is almost never as stable as charge +1, except in Ga-rich films with no In.", "r²SCAN": -0.06}, {"member": "cell 5, site 144", "note": "Its form leaves a lasting rearrangement of the film. Its form is of a sort that in HSE06 is almost never as stable as charge +1, except in Ga-rich films with no In.", "r²SCAN": 0.0}, {"member": "cell 5, site 85", "note": "Its form is of a sort that in HSE06 is almost never as stable as charge +1, except in Ga-rich films with no In.", "r²SCAN": -0.12}, {"member": "cell 6, site 126", "note": "Its form leaves a lasting rearrangement of the film. Its form is of a sort that in HSE06 is almost never as stable as charge +1, except in Ga-rich films with no In. Its form relaxes to another structure in HSE06."}, {"member": "cell 6, site 131", "note": "Its form leaves a lasting rearrangement of the film. Its form lies over another that a wider search found at its site. Its form is of a sort that in HSE06 is almost never as stable as charge +1, except in Ga-rich films with no In."}, {"member": "cell 6, site 136", "note": "Its form leaves a lasting rearrangement of the film. Its form is of a sort that in HSE06 is almost never as stable as charge +1, except in Ga-rich films with no In."}, {"member": "cell 6, site 145", "note": "Its form leaves a lasting rearrangement of the film. Its form lies over another that a wider search found at its site. Its form is of a sort that in HSE06 is almost never as stable as charge +1, except in Ga-rich films with no In.", "r²SCAN": -0.12}, {"member": "cell 6, site 145, from a search of the whole cell", "note": "Its form leaves a lasting rearrangement of the film. Its form is of a sort that in HSE06 is almost never as stable as charge +1, except in Ga-rich films with no In.", "r²SCAN": 0.29}, {"member": "cell 7, site 128", "note": "Its form leaves a lasting rearrangement of the film. Its form is of a sort that in HSE06 is almost never as stable as charge +1, except in Ga-rich films with no In.", "r²SCAN": -0.2}, {"member": "cell 7, site 161", "note": "Its form is shallow in r²SCAN, and may ionise in a larger cell. Its form is of a sort that in HSE06 is almost never as stable as charge +1, except in Ga-rich films with no In.", "r²SCAN": -0.08}, {"member": "cell 7, site 170", "note": "Its form is of a sort that in HSE06 is almost never as stable as charge +1, except in Ga-rich films with no In."}, {"member": "cell 7, site 89", "note": "Its form leaves a lasting rearrangement of the film. Its form lies over another that a wider search found at its site. Its form is of a sort that in HSE06 is almost never as stable as charge +1, except in Ga-rich films with no In.", "r²SCAN": -0.05}, {"member": "cell 7, site 89, from a search of the whole cell", "note": "Its form leaves a lasting rearrangement of the film. Its form is of a sort that in HSE06 is almost never as stable as charge +1, except in Ga-rich films with no In.", "r²SCAN": 0.05}, {"member": "cell 8, site 169", "note": "Its form is of a sort that in HSE06 is almost never as stable as charge +1, except in Ga-rich films with no In."}, {"member": "cell 8, site 73", "note": "Its form is of a sort that in HSE06 is almost never as stable as charge +1, except in Ga-rich films with no In."}, {"member": "cell 8, site 82", "note": "Its form is of a sort that in HSE06 is almost never as stable as charge +1, except in Ga-rich films with no In.", "r²SCAN": 0.01}, {"member": "cell 8, site 91", "note": "Its form is of a sort that in HSE06 is almost never as stable as charge +1, except in Ga-rich films with no In.", "r²SCAN": -0.09}]}, {"quantity": "the change from the perfect film in the number of the cell's O other than a hydroxyl's with an initial-state shift of over +0.8 eV at charge −1 (with two electrons trapped on metals)", "methods_and_checks": ["Plane-wave PAW DFT in VASP 6.6.1, with the potentials In_d, Ga_d_GW, Zn, O and H, at 450 eV, in a periodic amorphous cell of about 72 metal atoms, made self-consistent at the one k-point (¼, ¼, ¼). Each run begins with a rough one in PBEsol, which in a charged cell gives a BRMIX warning, as it starts from neutral atoms. Every run is a single point at a structure that r²SCAN relaxed in our DFT code, in a cell that a learned potential had quenched. A defect's structure is a minimum from a search about one site. It needn't be the lowest there, nor its charge the stable one. The cell has one defect for about 100 O, and a uniform background cancels any charge. Its O are matched to the perfect film's by the least movement, which also names any vacant site, and a distance from the defect is from the nearest of that site and its H. r²SCAN and LAK are meta-GGAs, and HSE06 is a screened hybrid. A shift is a core electron's binding energy, as XPS sees it, less its element's mean in the perfect cell. An initial-state shift has no hole, and is that of the depth of r²SCAN's 1s level, for the metals too. A shift with the hole comes from the cost in total energy of taking an electron from one atom's O 1s, In 3d, Ga 2p or Zn 2p shell and out of the cell, while the valence electrons relax, without spin, and the atoms and the other core electrons are held. That cost less the 1s level's depth is set against its mean over eight O, or two atoms of that metal, drawn at random from the perfect cell, and the difference is added to the initial-state shift. A defect's cell is aligned with the perfect one on the levels of the half of the atoms that lie furthest from the defect. The atoms described are any hydroxyl's O, the nearest metal to any H on metal and, where electrons are trapped, the nearby metal or pair of metals whose spheres gain most s electrons in r²SCAN. Beside an H, those must also match the metals that hold the electrons in our DFT code. If that leaves no O or no metal, the most changed one is added, which is that within 4 Å whose 1s level the defect moves most, up or down. In, Ga and Zn count as bonded to O within 2.65, 2.35 and 2.5 Å, and to H within 2.45, 2.2 and 2.25, and H to O within 1.3. An initial-state shift can have the wrong sign beside a defect: in our first 450 or so defects, r²SCAN's hole added 0.4 to 1.0 eV at a hydroxyl, and took 0.3 to 1.0 eV from a metal with trapped electrons, 0.2 ± 0.1 from a hydride's metal and 0.1 ± 0.2 from an O beside a vacancy. Beside a charged defect that was alone, with no free carriers, the shifts would be roughly 0.2 eV higher for each positive charge and lower for each negative one, which can be 100% of them, and that isn't added. The few drawn atoms leave the zero of the shifts with a hole unsure by about 0.04 eV, or 8% of a shift of 0.5 eV. In five defects' cells, a cutoff of 600 eV or four k-points moved r²SCAN's shifts by at most 0.01 eV, or 2% of their mean size. Between gases, such shifts were within about 5% of those of PySCF with all electrons, though each metal had only two or three gases. No larger cell was tried, and no second code has repeated a film. Against hydroxyls' measured O 1s shifts in eight crystalline hydroxides and oxyhydroxides, r²SCAN's were 14% (0.16 eV) off on average, mostly too small, which passes our bar of 25%. LAK's and HSE06's were 12% off. In amorphous InGaZnO₄, ZnGa₂O₄ and ZnAl₂O₄, seven separations of O 1s from a metal's line, less the same in that metal's own oxide, were 92% (0.23 eV) off in r²SCAN, which misses that bar, though the sources themselves scatter by 0.1 to 0.3 eV. The shifts of metal–metal bonds in GaSe and InSe had the right sign and were 33% too small, but are too few for a test. No shift at a vacancy or a hydride was checked."], "members": [{"member": "cell 1, site 108", "note": "Its form leaves a lasting rearrangement of the film. Its form is of a sort that in HSE06 is almost never as stable as charge +1, except in Ga-rich films with no In.", "r²SCAN": -1.0}, {"member": "cell 1, site 158", "note": "Its form is of a sort that in HSE06 is almost never as stable as charge +1, except in Ga-rich films with no In.", "r²SCAN": 0.0}, {"member": "cell 1, site 78", "note": "Its form is of a sort that in HSE06 is almost never as stable as charge +1, except in Ga-rich films with no In.", "r²SCAN": 0.0}, {"member": "cell 1, site 95", "note": "Its form is shallow in r²SCAN, and may ionise in a larger cell. Its form is of a sort that in HSE06 is almost never as stable as charge +1, except in Ga-rich films with no In.", "r²SCAN": 0.0}, {"member": "cell 2, site 112", "note": "Its form leaves a lasting rearrangement of the film. Its form is of a sort that in HSE06 is almost never as stable as charge +1, except in Ga-rich films with no In.", "r²SCAN": 0.0}, {"member": "cell 2, site 131", "note": "Its form leaves a lasting rearrangement of the film. Its form is of a sort that in HSE06 is almost never as stable as charge +1, except in Ga-rich films with no In.", "r²SCAN": 1.0}, {"member": "cell 2, site 164", "note": "Its form is shallow in r²SCAN, and may ionise in a larger cell. Its form lies over another that a wider search found at its site. Its form is of a sort that in HSE06 is almost never as stable as charge +1, except in Ga-rich films with no In.", "r²SCAN": 1.0}, {"member": "cell 2, site 75", "note": "Its form leaves a lasting rearrangement of the film. Its form is of a sort that in HSE06 is almost never as stable as charge +1, except in Ga-rich films with no In.", "r²SCAN": 0.0}, {"member": "cell 3, site 107", "note": "Its form is of a sort that in HSE06 is almost never as stable as charge +1, except in Ga-rich films with no In.", "r²SCAN": 1.0}, {"member": "cell 3, site 129", "note": "Its form leaves a lasting rearrangement of the film. Its form is of a sort that in HSE06 is almost never as stable as charge +1, except in Ga-rich films with no In.", "r²SCAN": 0.0}, {"member": "cell 3, site 134", "note": "Its form is shallow in r²SCAN, and may ionise in a larger cell. Its form is of a sort that in HSE06 is almost never as stable as charge +1, except in Ga-rich films with no In.", "r²SCAN": 3.0}, {"member": "cell 3, site 72", "note": "Its form lies over another that a wider search found at its site. Its form is of a sort that in HSE06 is almost never as stable as charge +1, except in Ga-rich films with no In.", "r²SCAN": 1.0}, {"member": "cell 4, site 108", "note": "Its form leaves a lasting rearrangement of the film. Its form is of a sort that in HSE06 is almost never as stable as charge +1, except in Ga-rich films with no In.", "r²SCAN": -2.0}, {"member": "cell 4, site 112", "note": "Its form is of a sort that in HSE06 is almost never as stable as charge +1, except in Ga-rich films with no In.", "r²SCAN": 1.0}, {"member": "cell 4, site 149", "note": "Its form is shallow in r²SCAN, and may ionise in a larger cell. Its form is of a sort that in HSE06 is almost never as stable as charge +1, except in Ga-rich films with no In.", "r²SCAN": -2.0}, {"member": "cell 4, site 159", "note": "Its form is shallow in r²SCAN, and may ionise in a larger cell. Its form leaves a lasting rearrangement of the film. Its form is of a sort that in HSE06 is almost never as stable as charge +1, except in Ga-rich films with no In.", "r²SCAN": -2.0}, {"member": "cell 5, site 133", "note": "Its form leaves a lasting rearrangement of the film. Its form is of a sort that in HSE06 is almost never as stable as charge +1, except in Ga-rich films with no In.", "r²SCAN": -2.0}, {"member": "cell 5, site 136", "note": "Its form leaves a lasting rearrangement of the film. Its form is of a sort that in HSE06 is almost never as stable as charge +1, except in Ga-rich films with no In.", "r²SCAN": -1.0}, {"member": "cell 5, site 144", "note": "Its form leaves a lasting rearrangement of the film. Its form is of a sort that in HSE06 is almost never as stable as charge +1, except in Ga-rich films with no In.", "r²SCAN": -1.0}, {"member": "cell 5, site 85", "note": "Its form is of a sort that in HSE06 is almost never as stable as charge +1, except in Ga-rich films with no In.", "r²SCAN": -2.0}, {"member": "cell 6, site 126", "note": "Its form leaves a lasting rearrangement of the film. Its form is of a sort that in HSE06 is almost never as stable as charge +1, except in Ga-rich films with no In. Its form relaxes to another structure in HSE06.", "r²SCAN": 0.0}, {"member": "cell 6, site 131", "note": "Its form leaves a lasting rearrangement of the film. Its form lies over another that a wider search found at its site. Its form is of a sort that in HSE06 is almost never as stable as charge +1, except in Ga-rich films with no In.", "r²SCAN": -1.0}, {"member": "cell 6, site 136", "note": "Its form leaves a lasting rearrangement of the film. Its form is of a sort that in HSE06 is almost never as stable as charge +1, except in Ga-rich films with no In.", "r²SCAN": -1.0}, {"member": "cell 6, site 145", "note": "Its form leaves a lasting rearrangement of the film. Its form lies over another that a wider search found at its site. Its form is of a sort that in HSE06 is almost never as stable as charge +1, except in Ga-rich films with no In.", "r²SCAN": 0.0}, {"member": "cell 6, site 145, from a search of the whole cell", "note": "Its form leaves a lasting rearrangement of the film. Its form is of a sort that in HSE06 is almost never as stable as charge +1, except in Ga-rich films with no In.", "r²SCAN": -1.0}, {"member": "cell 7, site 128", "note": "Its form leaves a lasting rearrangement of the film. Its form is of a sort that in HSE06 is almost never as stable as charge +1, except in Ga-rich films with no In.", "r²SCAN": -2.0}, {"member": "cell 7, site 161", "note": "Its form is shallow in r²SCAN, and may ionise in a larger cell. Its form is of a sort that in HSE06 is almost never as stable as charge +1, except in Ga-rich films with no In.", "r²SCAN": 0.0}, {"member": "cell 7, site 170", "note": "Its form is of a sort that in HSE06 is almost never as stable as charge +1, except in Ga-rich films with no In.", "r²SCAN": -1.0}, {"member": "cell 7, site 89", "note": "Its form leaves a lasting rearrangement of the film. Its form lies over another that a wider search found at its site. Its form is of a sort that in HSE06 is almost never as stable as charge +1, except in Ga-rich films with no In.", "r²SCAN": 0.0}, {"member": "cell 7, site 89, from a search of the whole cell", "note": "Its form leaves a lasting rearrangement of the film. Its form is of a sort that in HSE06 is almost never as stable as charge +1, except in Ga-rich films with no In.", "r²SCAN": -1.0}, {"member": "cell 8, site 169", "note": "Its form is of a sort that in HSE06 is almost never as stable as charge +1, except in Ga-rich films with no In.", "r²SCAN": 0.0}, {"member": "cell 8, site 73", "note": "Its form is of a sort that in HSE06 is almost never as stable as charge +1, except in Ga-rich films with no In.", "r²SCAN": 1.0}, {"member": "cell 8, site 82", "note": "Its form is of a sort that in HSE06 is almost never as stable as charge +1, except in Ga-rich films with no In.", "r²SCAN": 1.0}, {"member": "cell 8, site 91", "note": "Its form is of a sort that in HSE06 is almost never as stable as charge +1, except in Ga-rich films with no In.", "r²SCAN": 1.0}]}, {"quantity": "the change from the perfect film in the mean initial-state shift of the O other than a hydroxyl's within 4 Å of the defect at charge +1, in eV", "methods_and_checks": ["Plane-wave PAW DFT in VASP 6.6.1, with the potentials In_d, Ga_d_GW, Zn, O and H, at 450 eV, in a periodic amorphous cell of about 72 metal atoms, made self-consistent at the one k-point (¼, ¼, ¼). Each run begins with a rough one in PBEsol, which in a charged cell gives a BRMIX warning, as it starts from neutral atoms. Every run is a single point at a structure that r²SCAN relaxed in our DFT code, in a cell that a learned potential had quenched. A defect's structure is a minimum from a search about one site. It needn't be the lowest there, nor its charge the stable one. The cell has one defect for about 100 O, and a uniform background cancels any charge. Its O are matched to the perfect film's by the least movement, which also names any vacant site, and a distance from the defect is from the nearest of that site and its H. r²SCAN and LAK are meta-GGAs, and HSE06 is a screened hybrid. A shift is a core electron's binding energy, as XPS sees it, less its element's mean in the perfect cell. An initial-state shift has no hole, and is that of the depth of r²SCAN's 1s level, for the metals too. A shift with the hole comes from the cost in total energy of taking an electron from one atom's O 1s, In 3d, Ga 2p or Zn 2p shell and out of the cell, while the valence electrons relax, without spin, and the atoms and the other core electrons are held. That cost less the 1s level's depth is set against its mean over eight O, or two atoms of that metal, drawn at random from the perfect cell, and the difference is added to the initial-state shift. A defect's cell is aligned with the perfect one on the levels of the half of the atoms that lie furthest from the defect. The atoms described are any hydroxyl's O, the nearest metal to any H on metal and, where electrons are trapped, the nearby metal or pair of metals whose spheres gain most s electrons in r²SCAN. Beside an H, those must also match the metals that hold the electrons in our DFT code. If that leaves no O or no metal, the most changed one is added, which is that within 4 Å whose 1s level the defect moves most, up or down. In, Ga and Zn count as bonded to O within 2.65, 2.35 and 2.5 Å, and to H within 2.45, 2.2 and 2.25, and H to O within 1.3. An initial-state shift can have the wrong sign beside a defect: in our first 450 or so defects, r²SCAN's hole added 0.4 to 1.0 eV at a hydroxyl, and took 0.3 to 1.0 eV from a metal with trapped electrons, 0.2 ± 0.1 from a hydride's metal and 0.1 ± 0.2 from an O beside a vacancy. Beside a charged defect that was alone, with no free carriers, the shifts would be roughly 0.2 eV higher for each positive charge and lower for each negative one, which can be 100% of them, and that isn't added. The few drawn atoms leave the zero of the shifts with a hole unsure by about 0.04 eV, or 8% of a shift of 0.5 eV. In five defects' cells, a cutoff of 600 eV or four k-points moved r²SCAN's shifts by at most 0.01 eV, or 2% of their mean size. Between gases, such shifts were within about 5% of those of PySCF with all electrons, though each metal had only two or three gases. No larger cell was tried, and no second code has repeated a film. Against hydroxyls' measured O 1s shifts in eight crystalline hydroxides and oxyhydroxides, r²SCAN's were 14% (0.16 eV) off on average, mostly too small, which passes our bar of 25%. LAK's and HSE06's were 12% off. In amorphous InGaZnO₄, ZnGa₂O₄ and ZnAl₂O₄, seven separations of O 1s from a metal's line, less the same in that metal's own oxide, were 92% (0.23 eV) off in r²SCAN, which misses that bar, though the sources themselves scatter by 0.1 to 0.3 eV. The shifts of metal–metal bonds in GaSe and InSe had the right sign and were 33% too small, but are too few for a test. No shift at a vacancy or a hydride was checked."], "members": [{"member": "cell 1, site 108", "r²SCAN": 0.19}, {"member": "cell 1, site 158", "r²SCAN": 0.2}, {"member": "cell 1, site 78", "r²SCAN": 0.1}, {"member": "cell 1, site 95", "note": "Its form leaves a lasting rearrangement of the film.", "r²SCAN": 0.06}, {"member": "cell 2, site 112", "r²SCAN": 0.1}, {"member": "cell 2, site 131", "r²SCAN": 0.17}, {"member": "cell 2, site 164"}, {"member": "cell 2, site 75"}, {"member": "cell 3, site 107", "r²SCAN": 0.22}, {"member": "cell 3, site 129", "note": "Its form lies over another that a wider search found at its site.", "r²SCAN": 0.22}, {"member": "cell 3, site 134", "r²SCAN": 0.18}, {"member": "cell 3, site 72", "r²SCAN": 0.21}, {"member": "cell 4, site 108", "r²SCAN": 0.01}, {"member": "cell 4, site 112"}, {"member": "cell 4, site 149"}, {"member": "cell 4, site 159", "note": "Its form lies over another that a wider search found at its site.", "r²SCAN": 0.17}, {"member": "cell 5, site 133"}, {"member": "cell 5, site 136", "r²SCAN": 0.2}, {"member": "cell 5, site 144", "r²SCAN": 0.21}, {"member": "cell 5, site 85"}, {"member": "cell 6, site 126", "r²SCAN": 0.19}, {"member": "cell 6, site 131", "r²SCAN": 0.18}, {"member": "cell 6, site 136", "note": "Its form leaves a lasting rearrangement of the film.", "r²SCAN": 0.09}, {"member": "cell 6, site 145"}, {"member": "cell 7, site 128", "r²SCAN": 0.09}, {"member": "cell 7, site 161", "r²SCAN": 0.05}, {"member": "cell 7, site 170", "note": "Its form leaves a lasting rearrangement of the film.", "r²SCAN": 0.02}, {"member": "cell 7, site 89", "note": "Its form leaves a lasting rearrangement of the film.", "r²SCAN": 0.04}, {"member": "cell 8, site 169", "r²SCAN": 0.08}, {"member": "cell 8, site 73", "note": "Its form leaves a lasting rearrangement of the film.", "r²SCAN": 0.12}, {"member": "cell 8, site 82"}, {"member": "cell 8, site 91"}]}, {"quantity": "the change from the perfect film in the number of the cell's O other than a hydroxyl's with an initial-state shift of over +0.8 eV at charge +1", "methods_and_checks": ["Plane-wave PAW DFT in VASP 6.6.1, with the potentials In_d, Ga_d_GW, Zn, O and H, at 450 eV, in a periodic amorphous cell of about 72 metal atoms, made self-consistent at the one k-point (¼, ¼, ¼). Each run begins with a rough one in PBEsol, which in a charged cell gives a BRMIX warning, as it starts from neutral atoms. Every run is a single point at a structure that r²SCAN relaxed in our DFT code, in a cell that a learned potential had quenched. A defect's structure is a minimum from a search about one site. It needn't be the lowest there, nor its charge the stable one. The cell has one defect for about 100 O, and a uniform background cancels any charge. Its O are matched to the perfect film's by the least movement, which also names any vacant site, and a distance from the defect is from the nearest of that site and its H. r²SCAN and LAK are meta-GGAs, and HSE06 is a screened hybrid. A shift is a core electron's binding energy, as XPS sees it, less its element's mean in the perfect cell. An initial-state shift has no hole, and is that of the depth of r²SCAN's 1s level, for the metals too. A shift with the hole comes from the cost in total energy of taking an electron from one atom's O 1s, In 3d, Ga 2p or Zn 2p shell and out of the cell, while the valence electrons relax, without spin, and the atoms and the other core electrons are held. That cost less the 1s level's depth is set against its mean over eight O, or two atoms of that metal, drawn at random from the perfect cell, and the difference is added to the initial-state shift. A defect's cell is aligned with the perfect one on the levels of the half of the atoms that lie furthest from the defect. The atoms described are any hydroxyl's O, the nearest metal to any H on metal and, where electrons are trapped, the nearby metal or pair of metals whose spheres gain most s electrons in r²SCAN. Beside an H, those must also match the metals that hold the electrons in our DFT code. If that leaves no O or no metal, the most changed one is added, which is that within 4 Å whose 1s level the defect moves most, up or down. In, Ga and Zn count as bonded to O within 2.65, 2.35 and 2.5 Å, and to H within 2.45, 2.2 and 2.25, and H to O within 1.3. An initial-state shift can have the wrong sign beside a defect: in our first 450 or so defects, r²SCAN's hole added 0.4 to 1.0 eV at a hydroxyl, and took 0.3 to 1.0 eV from a metal with trapped electrons, 0.2 ± 0.1 from a hydride's metal and 0.1 ± 0.2 from an O beside a vacancy. Beside a charged defect that was alone, with no free carriers, the shifts would be roughly 0.2 eV higher for each positive charge and lower for each negative one, which can be 100% of them, and that isn't added. The few drawn atoms leave the zero of the shifts with a hole unsure by about 0.04 eV, or 8% of a shift of 0.5 eV. In five defects' cells, a cutoff of 600 eV or four k-points moved r²SCAN's shifts by at most 0.01 eV, or 2% of their mean size. Between gases, such shifts were within about 5% of those of PySCF with all electrons, though each metal had only two or three gases. No larger cell was tried, and no second code has repeated a film. Against hydroxyls' measured O 1s shifts in eight crystalline hydroxides and oxyhydroxides, r²SCAN's were 14% (0.16 eV) off on average, mostly too small, which passes our bar of 25%. LAK's and HSE06's were 12% off. In amorphous InGaZnO₄, ZnGa₂O₄ and ZnAl₂O₄, seven separations of O 1s from a metal's line, less the same in that metal's own oxide, were 92% (0.23 eV) off in r²SCAN, which misses that bar, though the sources themselves scatter by 0.1 to 0.3 eV. The shifts of metal–metal bonds in GaSe and InSe had the right sign and were 33% too small, but are too few for a test. No shift at a vacancy or a hydride was checked."], "members": [{"member": "cell 1, site 108", "r²SCAN": 1.0}, {"member": "cell 1, site 158", "r²SCAN": 0.0}, {"member": "cell 1, site 78", "r²SCAN": 0.0}, {"member": "cell 1, site 95", "note": "Its form leaves a lasting rearrangement of the film.", "r²SCAN": 1.0}, {"member": "cell 2, site 112", "r²SCAN": 0.0}, {"member": "cell 2, site 131", "r²SCAN": 1.0}, {"member": "cell 2, site 164", "r²SCAN": 0.0}, {"member": "cell 2, site 75", "r²SCAN": 1.0}, {"member": "cell 3, site 107", "r²SCAN": 0.0}, {"member": "cell 3, site 129", "note": "Its form lies over another that a wider search found at its site.", "r²SCAN": 2.0}, {"member": "cell 3, site 134", "r²SCAN": 1.0}, {"member": "cell 3, site 72", "r²SCAN": 0.0}, {"member": "cell 4, site 108", "r²SCAN": 0.0}, {"member": "cell 4, site 112", "r²SCAN": 1.0}, {"member": "cell 4, site 149", "r²SCAN": 2.0}, {"member": "cell 4, site 159", "note": "Its form lies over another that a wider search found at its site.", "r²SCAN": 1.0}, {"member": "cell 5, site 133", "r²SCAN": 0.0}, {"member": "cell 5, site 136", "r²SCAN": 1.0}, {"member": "cell 5, site 144", "r²SCAN": 0.0}, {"member": "cell 5, site 85", "r²SCAN": 0.0}, {"member": "cell 6, site 126", "r²SCAN": 0.0}, {"member": "cell 6, site 131", "r²SCAN": 1.0}, {"member": "cell 6, site 136", "note": "Its form leaves a lasting rearrangement of the film.", "r²SCAN": 1.0}, {"member": "cell 6, site 145", "r²SCAN": 0.0}, {"member": "cell 7, site 128", "r²SCAN": 0.0}, {"member": "cell 7, site 161", "r²SCAN": 0.0}, {"member": "cell 7, site 170", "note": "Its form leaves a lasting rearrangement of the film.", "r²SCAN": -1.0}, {"member": "cell 7, site 89", "note": "Its form leaves a lasting rearrangement of the film.", "r²SCAN": 0.0}, {"member": "cell 8, site 169", "r²SCAN": 1.0}, {"member": "cell 8, site 73", "note": "Its form leaves a lasting rearrangement of the film.", "r²SCAN": 1.0}, {"member": "cell 8, site 82", "r²SCAN": 1.0}, {"member": "cell 8, site 91", "r²SCAN": 1.0}]}, {"quantity": "the Ga 2p shift of the most changed metal within 4 Å at charge +1, with the hole, in eV", "methods_and_checks": ["Plane-wave PAW DFT in VASP 6.6.1, with the potentials In_d, Ga_d_GW, Zn, O and H, at 450 eV, in a periodic amorphous cell of about 72 metal atoms, made self-consistent at the one k-point (¼, ¼, ¼). Each run begins with a rough one in PBEsol, which in a charged cell gives a BRMIX warning, as it starts from neutral atoms. Every run is a single point at a structure that r²SCAN relaxed in our DFT code, in a cell that a learned potential had quenched. A defect's structure is a minimum from a search about one site. It needn't be the lowest there, nor its charge the stable one. The cell has one defect for about 100 O, and a uniform background cancels any charge. Its O are matched to the perfect film's by the least movement, which also names any vacant site, and a distance from the defect is from the nearest of that site and its H. r²SCAN and LAK are meta-GGAs, and HSE06 is a screened hybrid. A shift is a core electron's binding energy, as XPS sees it, less its element's mean in the perfect cell. An initial-state shift has no hole, and is that of the depth of r²SCAN's 1s level, for the metals too. A shift with the hole comes from the cost in total energy of taking an electron from one atom's O 1s, In 3d, Ga 2p or Zn 2p shell and out of the cell, while the valence electrons relax, without spin, and the atoms and the other core electrons are held. That cost less the 1s level's depth is set against its mean over eight O, or two atoms of that metal, drawn at random from the perfect cell, and the difference is added to the initial-state shift. A defect's cell is aligned with the perfect one on the levels of the half of the atoms that lie furthest from the defect. The atoms described are any hydroxyl's O, the nearest metal to any H on metal and, where electrons are trapped, the nearby metal or pair of metals whose spheres gain most s electrons in r²SCAN. Beside an H, those must also match the metals that hold the electrons in our DFT code. If that leaves no O or no metal, the most changed one is added, which is that within 4 Å whose 1s level the defect moves most, up or down. In, Ga and Zn count as bonded to O within 2.65, 2.35 and 2.5 Å, and to H within 2.45, 2.2 and 2.25, and H to O within 1.3. An initial-state shift can have the wrong sign beside a defect: in our first 450 or so defects, r²SCAN's hole added 0.4 to 1.0 eV at a hydroxyl, and took 0.3 to 1.0 eV from a metal with trapped electrons, 0.2 ± 0.1 from a hydride's metal and 0.1 ± 0.2 from an O beside a vacancy. Beside a charged defect that was alone, with no free carriers, the shifts would be roughly 0.2 eV higher for each positive charge and lower for each negative one, which can be 100% of them, and that isn't added. The few drawn atoms leave the zero of the shifts with a hole unsure by about 0.04 eV, or 8% of a shift of 0.5 eV. In five defects' cells, a cutoff of 600 eV or four k-points moved r²SCAN's shifts by at most 0.01 eV, or 2% of their mean size. Between gases, such shifts were within about 5% of those of PySCF with all electrons, though each metal had only two or three gases. No larger cell was tried, and no second code has repeated a film. Against hydroxyls' measured O 1s shifts in eight crystalline hydroxides and oxyhydroxides, r²SCAN's were 14% (0.16 eV) off on average, mostly too small, which passes our bar of 25%. LAK's and HSE06's were 12% off. In amorphous InGaZnO₄, ZnGa₂O₄ and ZnAl₂O₄, seven separations of O 1s from a metal's line, less the same in that metal's own oxide, were 92% (0.23 eV) off in r²SCAN, which misses that bar, though the sources themselves scatter by 0.1 to 0.3 eV. The shifts of metal–metal bonds in GaSe and InSe had the right sign and were 33% too small, but are too few for a test. No shift at a vacancy or a hydride was checked."], "members": [{"member": "cell 1, site 108, Ga 49 (4 O)", "r²SCAN": 0.12}, {"member": "cell 1, site 158, Ga 16 (5 O)", "r²SCAN": 0.28, "LAK": 0.32, "HSE06": 0.3}, {"member": "cell 1, site 78, Ga 46 (4 O)", "r²SCAN": -0.08, "HSE06": -0.07}, {"member": "cell 1, site 95, Ga 18 (4 O)", "note": "Its form leaves a lasting rearrangement of the film.", "r²SCAN": 0.45, "LAK": 0.44, "HSE06": 0.48}, {"r²SCAN": 0.05, "LAK": 0.03, "HSE06": 0.05}, {"member": "cell 2, site 164, Ga 26 (5 O)", "r²SCAN": 0.37, "LAK": 0.41, "HSE06": 0.38}, {"member": "cell 2, site 75, Ga 58 (4 O)", "r²SCAN": 0.34, "LAK": 0.34, "HSE06": 0.34}, {"member": "cell 3, site 107, Ga 56 (5 O)", "r²SCAN": 0.47, "HSE06": 0.49}, {"member": "cell 3, site 129, Ga 41 (4 O)", "note": "Its form lies over another that a wider search found at its site.", "r²SCAN": 0.37, "LAK": 0.39, "HSE06": 0.4}, {"member": "cell 3, site 134, Ga 25 (4 O)", "r²SCAN": 0.23, "LAK": 0.24, "HSE06": 0.23}, {"member": "cell 4, site 108, Ga 12 (4 O)", "r²SCAN": 0.63, "LAK": 0.67, "HSE06": 0.65}, {"member": "cell 4, site 149, Ga 48 (4 O)", "r²SCAN": 0.48, "LAK": 0.49, "HSE06": 0.48}, {"member": "cell 4, site 159, Ga 37 (5 O)", "note": "Its form lies over another that a wider search found at its site.", "r²SCAN": -0.27, "LAK": -0.26, "HSE06": -0.27}, {"member": "cell 5, site 133, Ga 35 (5 O)", "r²SCAN": 0.23, "LAK": 0.26, "HSE06": 0.23}, {"member": "cell 5, site 144, Ga 17 (4 O)", "r²SCAN": 0.53, "LAK": 0.53, "HSE06": 0.55}, {"member": "cell 5, site 85, Ga 18 (5 O)", "r²SCAN": 0.2, "LAK": 0.27, "HSE06": 0.19}, {"member": "cell 6, site 136, Ga 32 (4 O)", "note": "Its form leaves a lasting rearrangement of the film.", "r²SCAN": 0.37, "LAK": 0.38, "HSE06": 0.4}, {"member": "cell 6, site 145, Ga 57 (4 O)", "r²SCAN": 0.09, "LAK": 0.09, "HSE06": 0.09}, {"r²SCAN": -0.2, "LAK": -0.19, "HSE06": -0.23}, {"member": "cell 7, site 161, Ga 57 (5 O)", "r²SCAN": 0.36, "LAK": 0.4, "HSE06": 0.37}, {"r²SCAN": 0.34, "LAK": 0.31, "HSE06": 0.36}, {"member": "cell 8, site 73, Ga 50 (4 O)", "note": "Its form leaves a lasting rearrangement of the film.", "LAK": 0.49, "HSE06": 0.56}, {"member": "cell 8, site 82, Ga 59 (4 O)", "r²SCAN": 0.39, "LAK": 0.4, "HSE06": 0.4}, {"member": "cell 8, site 91, Ga 56 (5 O)", "r²SCAN": 0.18, "LAK": 0.21, "HSE06": 0.2}]}, {"quantity": "the In 3d shift of a metal with a share of the trapped electrons at charge −1 (with two electrons trapped on metals), with the hole, in eV", "methods_and_checks": ["Plane-wave PAW DFT in VASP 6.6.1, with the potentials In_d, Ga_d_GW, Zn, O and H, at 450 eV, in a periodic amorphous cell of about 72 metal atoms, made self-consistent at the one k-point (¼, ¼, ¼). Each run begins with a rough one in PBEsol, which in a charged cell gives a BRMIX warning, as it starts from neutral atoms. Every run is a single point at a structure that r²SCAN relaxed in our DFT code, in a cell that a learned potential had quenched. A defect's structure is a minimum from a search about one site. It needn't be the lowest there, nor its charge the stable one. The cell has one defect for about 100 O, and a uniform background cancels any charge. Its O are matched to the perfect film's by the least movement, which also names any vacant site, and a distance from the defect is from the nearest of that site and its H. r²SCAN and LAK are meta-GGAs, and HSE06 is a screened hybrid. A shift is a core electron's binding energy, as XPS sees it, less its element's mean in the perfect cell. An initial-state shift has no hole, and is that of the depth of r²SCAN's 1s level, for the metals too. A shift with the hole comes from the cost in total energy of taking an electron from one atom's O 1s, In 3d, Ga 2p or Zn 2p shell and out of the cell, while the valence electrons relax, without spin, and the atoms and the other core electrons are held. That cost less the 1s level's depth is set against its mean over eight O, or two atoms of that metal, drawn at random from the perfect cell, and the difference is added to the initial-state shift. A defect's cell is aligned with the perfect one on the levels of the half of the atoms that lie furthest from the defect. The atoms described are any hydroxyl's O, the nearest metal to any H on metal and, where electrons are trapped, the nearby metal or pair of metals whose spheres gain most s electrons in r²SCAN. Beside an H, those must also match the metals that hold the electrons in our DFT code. If that leaves no O or no metal, the most changed one is added, which is that within 4 Å whose 1s level the defect moves most, up or down. In, Ga and Zn count as bonded to O within 2.65, 2.35 and 2.5 Å, and to H within 2.45, 2.2 and 2.25, and H to O within 1.3. An initial-state shift can have the wrong sign beside a defect: in our first 450 or so defects, r²SCAN's hole added 0.4 to 1.0 eV at a hydroxyl, and took 0.3 to 1.0 eV from a metal with trapped electrons, 0.2 ± 0.1 from a hydride's metal and 0.1 ± 0.2 from an O beside a vacancy. Beside a charged defect that was alone, with no free carriers, the shifts would be roughly 0.2 eV higher for each positive charge and lower for each negative one, which can be 100% of them, and that isn't added. The few drawn atoms leave the zero of the shifts with a hole unsure by about 0.04 eV, or 8% of a shift of 0.5 eV. In five defects' cells, a cutoff of 600 eV or four k-points moved r²SCAN's shifts by at most 0.01 eV, or 2% of their mean size. Between gases, such shifts were within about 5% of those of PySCF with all electrons, though each metal had only two or three gases. No larger cell was tried, and no second code has repeated a film. Against hydroxyls' measured O 1s shifts in eight crystalline hydroxides and oxyhydroxides, r²SCAN's were 14% (0.16 eV) off on average, mostly too small, which passes our bar of 25%. LAK's and HSE06's were 12% off. In amorphous InGaZnO₄, ZnGa₂O₄ and ZnAl₂O₄, seven separations of O 1s from a metal's line, less the same in that metal's own oxide, were 92% (0.23 eV) off in r²SCAN, which misses that bar, though the sources themselves scatter by 0.1 to 0.3 eV. The shifts of metal–metal bonds in GaSe and InSe had the right sign and were 33% too small, but are too few for a test. No shift at a vacancy or a hydride was checked."], "members": [{"member": "cell 1, site 108, In 0 (5 O)", "note": "Its form leaves a lasting rearrangement of the film. Its form is of a sort that in HSE06 is almost never as stable as charge +1, except in Ga-rich films with no In.", "r²SCAN": -0.43, "LAK": -0.43, "HSE06": -0.49}, {"member": "cell 1, site 108, In 11 (3 O)", "note": "Its form leaves a lasting rearrangement of the film. Its form is of a sort that in HSE06 is almost never as stable as charge +1, except in Ga-rich films with no In.", "r²SCAN": -0.1, "LAK": -0.06}, {"member": "cell 1, site 158, In 0 (4 O)", "note": "Its form is of a sort that in HSE06 is almost never as stable as charge +1, except in Ga-rich films with no In.", "r²SCAN": -0.76, "LAK": -0.72, "HSE06": -0.86}, {"member": "cell 1, site 78, In 11 (5 O)", "note": "Its form is of a sort that in HSE06 is almost never as stable as charge +1, except in Ga-rich films with no In.", "r²SCAN": -0.62, "LAK": -0.63, "HSE06": -0.7}, {"member": "cell 1, site 78, In 6 (4 O)", "note": "Its form is of a sort that in HSE06 is almost never as stable as charge +1, except in Ga-rich films with no In.", "r²SCAN": -0.69, "LAK": -0.68, "HSE06": -0.77}, {"member": "cell 1, site 95, In 9 (4 O)", "note": "Its form is shallow in r²SCAN, and may ionise in a larger cell. Its form is of a sort that in HSE06 is almost never as stable as charge +1, except in Ga-rich films with no In.", "r²SCAN": -0.88, "LAK": -0.86, "HSE06": -0.99}, {"note": "Its form leaves a lasting rearrangement of the film. Its form is of a sort that in HSE06 is almost never as stable as charge +1, except in Ga-rich films with no In.", "r²SCAN": -0.06, "LAK": -0.02, "HSE06": -0.08}, {"note": "Its form leaves a lasting rearrangement of the film. Its form is of a sort that in HSE06 is almost never as stable as charge +1, except in Ga-rich films with no In.", "LAK": -0.6}, {"member": "cell 2, site 75, In 9 (3 O)", "note": "Its form leaves a lasting rearrangement of the film. Its form is of a sort that in HSE06 is almost never as stable as charge +1, except in Ga-rich films with no In.", "r²SCAN": -0.32, "LAK": -0.29, "HSE06": -0.33}, {"member": "cell 3, site 107, In 7 (5 O)", "note": "Its form is of a sort that in HSE06 is almost never as stable as charge +1, except in Ga-rich films with no In.", "r²SCAN": -0.35, "LAK": -0.31, "HSE06": -0.4}, {"member": "cell 3, site 129, In 10 (4 O)", "note": "Its form leaves a lasting rearrangement of the film. Its form is of a sort that in HSE06 is almost never as stable as charge +1, except in Ga-rich films with no In.", "HSE06": -0.63}, {"member": "cell 3, site 134, In 5 (4 O)", "note": "Its form is shallow in r²SCAN, and may ionise in a larger cell. Its form is of a sort that in HSE06 is almost never as stable as charge +1, except in Ga-rich films with no In.", "r²SCAN": -0.84, "LAK": -0.79, "HSE06": -0.93}, {"member": "cell 3, site 72, In 3 (4 O)", "note": "Its form lies over another that a wider search found at its site. Its form is of a sort that in HSE06 is almost never as stable as charge +1, except in Ga-rich films with no In.", "r²SCAN": -0.68, "LAK": -0.63, "HSE06": -0.76}, {"member": "cell 4, site 108, In 4 (3 O)", "note": "Its form leaves a lasting rearrangement of the film. Its form is of a sort that in HSE06 is almost never as stable as charge +1, except in Ga-rich films with no In.", "r²SCAN": -0.18, "LAK": -0.23, "HSE06": -0.19}, {"note": "Its form is of a sort that in HSE06 is almost never as stable as charge +1, except in Ga-rich films with no In.", "r²SCAN": -0.1, "LAK": -0.06}, {"note": "Its form is of a sort that in HSE06 is almost never as stable as charge +1, except in Ga-rich films with no In.", "r²SCAN": -0.18, "LAK": -0.22, "HSE06": -0.22}, {"member": "cell 4, site 149, In 3 (4 O)", "note": "Its form is shallow in r²SCAN, and may ionise in a larger cell. Its form is of a sort that in HSE06 is almost never as stable as charge +1, except in Ga-rich films with no In.", "r²SCAN": -0.75, "LAK": -0.72, "HSE06": -0.85}, {"member": "cell 4, site 159, In 3 (4 O)", "note": "Its form is shallow in r²SCAN, and may ionise in a larger cell. Its form leaves a lasting rearrangement of the film. Its form is of a sort that in HSE06 is almost never as stable as charge +1, except in Ga-rich films with no In.", "r²SCAN": -0.72, "LAK": -0.71, "HSE06": -0.83}, {"member": "cell 5, site 133, In 1 (3 O)", "note": "Its form leaves a lasting rearrangement of the film. Its form is of a sort that in HSE06 is almost never as stable as charge +1, except in Ga-rich films with no In.", "r²SCAN": -0.87, "LAK": -0.89, "HSE06": -0.9}, {"member": "cell 5, site 136, In 9 (5 O)", "note": "Its form leaves a lasting rearrangement of the film. Its form is of a sort that in HSE06 is almost never as stable as charge +1, except in Ga-rich films with no In.", "r²SCAN": -0.4, "LAK": -0.43, "HSE06": -0.45}, {"member": "cell 5, site 85, In 8 (3 O)", "note": "Its form is of a sort that in HSE06 is almost never as stable as charge +1, except in Ga-rich films with no In.", "r²SCAN": -0.85, "LAK": -0.84, "HSE06": -0.9}, {"member": "cell 6, site 126, In 11 (3 O)", "note": "Its form leaves a lasting rearrangement of the film. Its form is of a sort that in HSE06 is almost never as stable as charge +1, except in Ga-rich films with no In. Its form relaxes to another structure in HSE06.", "r²SCAN": -0.7, "LAK": -0.63, "HSE06": -0.77}, {"note": "Its form leaves a lasting rearrangement of the film. Its form lies over another that a wider search found at its site. Its form is of a sort that in HSE06 is almost never as stable as charge +1, except in Ga-rich films with no In.", "LAK": -0.23, "HSE06": -0.28}, {"member": "cell 6, site 136, In 11 (3 O)", "note": "Its form leaves a lasting rearrangement of the film. Its form is of a sort that in HSE06 is almost never as stable as charge +1, except in Ga-rich films with no In.", "r²SCAN": -0.6, "LAK": -0.54, "HSE06": -0.65}, {"member": "cell 6, site 145, from a search of the whole cell, In 10 (4 O)", "note": "Its form leaves a lasting rearrangement of the film. Its form is of a sort that in HSE06 is almost never as stable as charge +1, except in Ga-rich films with no In.", "r²SCAN": -0.21, "HSE06": -0.26}, {"note": "Its form leaves a lasting rearrangement of the film. Its form is of a sort that in HSE06 is almost never as stable as charge +1, except in Ga-rich films with no In.", "LAK": -0.63, "HSE06": -0.65}, {"note": "Its form is of a sort that in HSE06 is almost never as stable as charge +1, except in Ga-rich films with no In.", "r²SCAN": -0.53, "LAK": -0.56, "HSE06": -0.62}, {"member": "cell 7, site 89, In 2 (5 O)", "note": "Its form leaves a lasting rearrangement of the film. Its form lies over another that a wider search found at its site. Its form is of a sort that in HSE06 is almost never as stable as charge +1, except in Ga-rich films with no In.", "r²SCAN": -0.81, "LAK": -0.85, "HSE06": -0.93}, {"member": "cell 7, site 89, from a search of the whole cell, In 2 (5 O)", "note": "Its form leaves a lasting rearrangement of the film. Its form is of a sort that in HSE06 is almost never as stable as charge +1, except in Ga-rich films with no In.", "r²SCAN": -0.74, "LAK": -0.78, "HSE06": -0.87}, {"note": "Its form is of a sort that in HSE06 is almost never as stable as charge +1, except in Ga-rich films with no In.", "r²SCAN": -0.33, "LAK": -0.3, "HSE06": -0.36}, {"member": "cell 8, site 73, In 6 (4 O)", "note": "Its form is of a sort that in HSE06 is almost never as stable as charge +1, except in Ga-rich films with no In.", "LAK": -0.19, "HSE06": -0.2}, {"member": "cell 8, site 82, In 6 (3 O)", "note": "Its form is of a sort that in HSE06 is almost never as stable as charge +1, except in Ga-rich films with no In.", "r²SCAN": -0.18, "HSE06": -0.19}, {"member": "cell 8, site 91, In 2 (5 O)", "note": "Its form is of a sort that in HSE06 is almost never as stable as charge +1, except in Ga-rich films with no In.", "r²SCAN": -0.67, "LAK": -0.69, "HSE06": -0.75}]}, {"quantity": "the O 1s shift of a hydroxyl's O at charge +1, with the hole, in eV", "methods_and_checks": ["Plane-wave PAW DFT in VASP 6.6.1, with the potentials In_d, Ga_d_GW, Zn, O and H, at 450 eV, in a periodic amorphous cell of about 72 metal atoms, made self-consistent at the one k-point (¼, ¼, ¼). Each run begins with a rough one in PBEsol, which in a charged cell gives a BRMIX warning, as it starts from neutral atoms. Every run is a single point at a structure that r²SCAN relaxed in our DFT code, in a cell that a learned potential had quenched. A defect's structure is a minimum from a search about one site. It needn't be the lowest there, nor its charge the stable one. The cell has one defect for about 100 O, and a uniform background cancels any charge. Its O are matched to the perfect film's by the least movement, which also names any vacant site, and a distance from the defect is from the nearest of that site and its H. r²SCAN and LAK are meta-GGAs, and HSE06 is a screened hybrid. A shift is a core electron's binding energy, as XPS sees it, less its element's mean in the perfect cell. An initial-state shift has no hole, and is that of the depth of r²SCAN's 1s level, for the metals too. A shift with the hole comes from the cost in total energy of taking an electron from one atom's O 1s, In 3d, Ga 2p or Zn 2p shell and out of the cell, while the valence electrons relax, without spin, and the atoms and the other core electrons are held. That cost less the 1s level's depth is set against its mean over eight O, or two atoms of that metal, drawn at random from the perfect cell, and the difference is added to the initial-state shift. A defect's cell is aligned with the perfect one on the levels of the half of the atoms that lie furthest from the defect. The atoms described are any hydroxyl's O, the nearest metal to any H on metal and, where electrons are trapped, the nearby metal or pair of metals whose spheres gain most s electrons in r²SCAN. Beside an H, those must also match the metals that hold the electrons in our DFT code. If that leaves no O or no metal, the most changed one is added, which is that within 4 Å whose 1s level the defect moves most, up or down. In, Ga and Zn count as bonded to O within 2.65, 2.35 and 2.5 Å, and to H within 2.45, 2.2 and 2.25, and H to O within 1.3. An initial-state shift can have the wrong sign beside a defect: in our first 450 or so defects, r²SCAN's hole added 0.4 to 1.0 eV at a hydroxyl, and took 0.3 to 1.0 eV from a metal with trapped electrons, 0.2 ± 0.1 from a hydride's metal and 0.1 ± 0.2 from an O beside a vacancy. Beside a charged defect that was alone, with no free carriers, the shifts would be roughly 0.2 eV higher for each positive charge and lower for each negative one, which can be 100% of them, and that isn't added. The few drawn atoms leave the zero of the shifts with a hole unsure by about 0.04 eV, or 8% of a shift of 0.5 eV. In five defects' cells, a cutoff of 600 eV or four k-points moved r²SCAN's shifts by at most 0.01 eV, or 2% of their mean size. Between gases, such shifts were within about 5% of those of PySCF with all electrons, though each metal had only two or three gases. No larger cell was tried, and no second code has repeated a film. Against hydroxyls' measured O 1s shifts in eight crystalline hydroxides and oxyhydroxides, r²SCAN's were 14% (0.16 eV) off on average, mostly too small, which passes our bar of 25%. LAK's and HSE06's were 12% off. In amorphous InGaZnO₄, ZnGa₂O₄ and ZnAl₂O₄, seven separations of O 1s from a metal's line, less the same in that metal's own oxide, were 92% (0.23 eV) off in r²SCAN, which misses that bar, though the sources themselves scatter by 0.1 to 0.3 eV. The shifts of metal–metal bonds in GaSe and InSe had the right sign and were 33% too small, but are too few for a test. No shift at a vacancy or a hydride was checked."], "members": [{"member": "cell 1, site 108, O 138 (InGa)", "r²SCAN": 1.61, "LAK": 1.73, "HSE06": 1.63}, {"member": "cell 1, site 158, O 173 (Ga2)", "r²SCAN": 1.54, "LAK": 1.65, "HSE06": 1.54}, {"member": "cell 1, site 78, O 90 (GaZn)", "r²SCAN": 1.79, "LAK": 1.93, "HSE06": 1.8}, {"member": "cell 1, site 95, O 123 (InGa)", "note": "Its form leaves a lasting rearrangement of the film.", "r²SCAN": 0.83, "LAK": 0.95, "HSE06": 0.84}, {"r²SCAN": 1.41, "LAK": 1.53, "HSE06": 1.41}, {"r²SCAN": 1.17, "LAK": 1.27, "HSE06": 1.19}, {"member": "cell 2, site 164, O 154 (InGa2)", "r²SCAN": 1.51, "LAK": 1.62, "HSE06": 1.53}, {"member": "cell 2, site 75, O 97 (In2)", "r²SCAN": 0.59, "LAK": 0.73, "HSE06": 0.57}, {"member": "cell 3, site 107, O 172 (InGa2)", "r²SCAN": 1.28, "LAK": 1.39, "HSE06": 1.3}, {"member": "cell 3, site 129, O 163 (Ga2)", "note": "Its form lies over another that a wider search found at its site.", "r²SCAN": 1.5, "LAK": 1.65, "HSE06": 1.53}, {"member": "cell 3, site 134, O 134 (GaZn)", "r²SCAN": 1.58, "LAK": 1.74, "HSE06": 1.61}, {"member": "cell 3, site 72, O 133 (In2Ga)", "r²SCAN": 1.61, "LAK": 1.74, "HSE06": 1.64}, {"member": "cell 4, site 108, O 109 (Ga2)", "r²SCAN": 1.81, "LAK": 1.95, "HSE06": 1.86}, {"member": "cell 4, site 149, O 139 (Ga2)", "r²SCAN": 1.04, "LAK": 1.15, "HSE06": 1.06}, {"member": "cell 4, site 159, O 134 (In2Ga)", "note": "Its form lies over another that a wider search found at its site.", "r²SCAN": 1.66, "LAK": 1.82, "HSE06": 1.72}, {"member": "cell 5, site 133, O 92 (GaZn)", "r²SCAN": 0.8, "LAK": 0.92, "HSE06": 0.77}, {"member": "cell 5, site 136, O 153 (GaZn)", "r²SCAN": 1.48, "LAK": 1.57, "HSE06": 1.5}, {"member": "cell 5, site 144, O 156 (InGaZn)", "r²SCAN": 1.44, "LAK": 1.57, "HSE06": 1.45}, {"member": "cell 5, site 85, O 85 (InGa)", "r²SCAN": 1.39, "LAK": 1.58, "HSE06": 1.4}, {"member": "cell 6, site 126, O 118 (InGa2)", "r²SCAN": 1.62, "LAK": 1.71, "HSE06": 1.65}, {"r²SCAN": 2.15, "LAK": 2.28, "HSE06": 2.21}, {"member": "cell 6, site 136, O 94 (InGa)", "note": "Its form leaves a lasting rearrangement of the film.", "r²SCAN": 1.62, "LAK": 1.72, "HSE06": 1.66}, {"member": "cell 6, site 145, O 85 (InGaZn)", "r²SCAN": 1.36, "LAK": 1.46, "HSE06": 1.37}, {"r²SCAN": 1.43, "LAK": 1.56, "HSE06": 1.42}, {"r²SCAN": 0.72, "LAK": 0.78, "HSE06": 0.69}, {"note": "Its form leaves a lasting rearrangement of the film.", "r²SCAN": 1.41, "LAK": 1.56, "HSE06": 1.43}, {"member": "cell 7, site 89, O 92 (InGaZn)", "note": "Its form leaves a lasting rearrangement of the film.", "r²SCAN": 1.17, "LAK": 1.27, "HSE06": 1.17}, {"r²SCAN": 0.77, "LAK": 0.91, "HSE06": 0.76}, {"member": "cell 8, site 73, O 152 (GaZn)", "note": "Its form leaves a lasting rearrangement of the film.", "r²SCAN": 1.57, "LAK": 1.7, "HSE06": 1.6}, {"member": "cell 8, site 82, O 82 (Ga2)", "r²SCAN": 1.25, "LAK": 1.39, "HSE06": 1.28}, {"member": "cell 8, site 91, O 159 (Ga2)", "r²SCAN": 1.78, "LAK": 1.91, "HSE06": 1.82}]}, {"quantity": "the O 1s shift of a hydroxyl's O at charge −1 (with two electrons trapped on metals), with the hole, in eV", "methods_and_checks": ["Plane-wave PAW DFT in VASP 6.6.1, with the potentials In_d, Ga_d_GW, Zn, O and H, at 450 eV, in a periodic amorphous cell of about 72 metal atoms, made self-consistent at the one k-point (¼, ¼, ¼). Each run begins with a rough one in PBEsol, which in a charged cell gives a BRMIX warning, as it starts from neutral atoms. Every run is a single point at a structure that r²SCAN relaxed in our DFT code, in a cell that a learned potential had quenched. A defect's structure is a minimum from a search about one site. It needn't be the lowest there, nor its charge the stable one. The cell has one defect for about 100 O, and a uniform background cancels any charge. Its O are matched to the perfect film's by the least movement, which also names any vacant site, and a distance from the defect is from the nearest of that site and its H. r²SCAN and LAK are meta-GGAs, and HSE06 is a screened hybrid. A shift is a core electron's binding energy, as XPS sees it, less its element's mean in the perfect cell. An initial-state shift has no hole, and is that of the depth of r²SCAN's 1s level, for the metals too. A shift with the hole comes from the cost in total energy of taking an electron from one atom's O 1s, In 3d, Ga 2p or Zn 2p shell and out of the cell, while the valence electrons relax, without spin, and the atoms and the other core electrons are held. That cost less the 1s level's depth is set against its mean over eight O, or two atoms of that metal, drawn at random from the perfect cell, and the difference is added to the initial-state shift. A defect's cell is aligned with the perfect one on the levels of the half of the atoms that lie furthest from the defect. The atoms described are any hydroxyl's O, the nearest metal to any H on metal and, where electrons are trapped, the nearby metal or pair of metals whose spheres gain most s electrons in r²SCAN. Beside an H, those must also match the metals that hold the electrons in our DFT code. If that leaves no O or no metal, the most changed one is added, which is that within 4 Å whose 1s level the defect moves most, up or down. In, Ga and Zn count as bonded to O within 2.65, 2.35 and 2.5 Å, and to H within 2.45, 2.2 and 2.25, and H to O within 1.3. An initial-state shift can have the wrong sign beside a defect: in our first 450 or so defects, r²SCAN's hole added 0.4 to 1.0 eV at a hydroxyl, and took 0.3 to 1.0 eV from a metal with trapped electrons, 0.2 ± 0.1 from a hydride's metal and 0.1 ± 0.2 from an O beside a vacancy. Beside a charged defect that was alone, with no free carriers, the shifts would be roughly 0.2 eV higher for each positive charge and lower for each negative one, which can be 100% of them, and that isn't added. The few drawn atoms leave the zero of the shifts with a hole unsure by about 0.04 eV, or 8% of a shift of 0.5 eV. In five defects' cells, a cutoff of 600 eV or four k-points moved r²SCAN's shifts by at most 0.01 eV, or 2% of their mean size. Between gases, such shifts were within about 5% of those of PySCF with all electrons, though each metal had only two or three gases. No larger cell was tried, and no second code has repeated a film. Against hydroxyls' measured O 1s shifts in eight crystalline hydroxides and oxyhydroxides, r²SCAN's were 14% (0.16 eV) off on average, mostly too small, which passes our bar of 25%. LAK's and HSE06's were 12% off. In amorphous InGaZnO₄, ZnGa₂O₄ and ZnAl₂O₄, seven separations of O 1s from a metal's line, less the same in that metal's own oxide, were 92% (0.23 eV) off in r²SCAN, which misses that bar, though the sources themselves scatter by 0.1 to 0.3 eV. The shifts of metal–metal bonds in GaSe and InSe had the right sign and were 33% too small, but are too few for a test. No shift at a vacancy or a hydride was checked."], "members": [{"member": "cell 1, site 108, O 159 (InGa2)", "note": "Its form leaves a lasting rearrangement of the film. Its form is of a sort that in HSE06 is almost never as stable as charge +1, except in Ga-rich films with no In.", "r²SCAN": 1.37, "LAK": 1.5, "HSE06": 1.37}, {"member": "cell 1, site 158, O 96 (Ga2)", "note": "Its form is of a sort that in HSE06 is almost never as stable as charge +1, except in Ga-rich films with no In.", "r²SCAN": 0.54, "HSE06": 0.49}, {"member": "cell 1, site 78, O 90 (GaZn)", "note": "Its form is of a sort that in HSE06 is almost never as stable as charge +1, except in Ga-rich films with no In.", "r²SCAN": 0.8, "LAK": 0.87, "HSE06": 0.77}, {"member": "cell 1, site 95, O 155 (GaZn)", "note": "Its form is shallow in r²SCAN, and may ionise in a larger cell. Its form is of a sort that in HSE06 is almost never as stable as charge +1, except in Ga-rich films with no In.", "r²SCAN": 1.23, "LAK": 1.3, "HSE06": 1.18}, {"note": "Its form leaves a lasting rearrangement of the film. Its form is of a sort that in HSE06 is almost never as stable as charge +1, except in Ga-rich films with no In.", "r²SCAN": 1.13, "LAK": 1.26, "HSE06": 1.11}, {"note": "Its form leaves a lasting rearrangement of the film. Its form is of a sort that in HSE06 is almost never as stable as charge +1, except in Ga-rich films with no In.", "r²SCAN": 1.38, "LAK": 1.49, "HSE06": 1.41}, {"member": "cell 2, site 164, O 155 (Ga2)", "note": "Its form is shallow in r²SCAN, and may ionise in a larger cell. Its form lies over another that a wider search found at its site. Its form is of a sort that in HSE06 is almost never as stable as charge +1, except in Ga-rich films with no In.", "r²SCAN": 1.34, "LAK": 1.43, "HSE06": 1.33}, {"member": "cell 2, site 75, O 97 (InGa)", "note": "Its form leaves a lasting rearrangement of the film. Its form is of a sort that in HSE06 is almost never as stable as charge +1, except in Ga-rich films with no In.", "r²SCAN": -0.06, "LAK": 0.03, "HSE06": -0.1}, {"member": "cell 3, site 107, O 109 (InGaZn)", "note": "Its form is of a sort that in HSE06 is almost never as stable as charge +1, except in Ga-rich films with no In.", "r²SCAN": 0.41, "LAK": 0.5, "HSE06": 0.37}, {"member": "cell 3, site 129, O 86 (Ga2)", "note": "Its form leaves a lasting rearrangement of the film. Its form is of a sort that in HSE06 is almost never as stable as charge +1, except in Ga-rich films with no In.", "r²SCAN": 1.71, "HSE06": 1.75}, {"member": "cell 3, site 134, O 102 (InZn2)", "note": "Its form is shallow in r²SCAN, and may ionise in a larger cell. Its form is of a sort that in HSE06 is almost never as stable as charge +1, except in Ga-rich films with no In.", "r²SCAN": -0.26, "LAK": -0.23, "HSE06": -0.32}, {"member": "cell 3, site 72, O 98 (InGaZn)", "note": "Its form lies over another that a wider search found at its site. Its form is of a sort that in HSE06 is almost never as stable as charge +1, except in Ga-rich films with no In.", "r²SCAN": 0.63, "LAK": 0.69}, {"member": "cell 4, site 108, O 103 (GaZn2)", "note": "Its form leaves a lasting rearrangement of the film. Its form is of a sort that in HSE06 is almost never as stable as charge +1, except in Ga-rich films with no In.", "r²SCAN": 0.38, "LAK": 0.48, "HSE06": 0.38}, {"note": "Its form is of a sort that in HSE06 is almost never as stable as charge +1, except in Ga-rich films with no In.", "r²SCAN": 0.54, "LAK": 0.68, "HSE06": 0.54}, {"member": "cell 4, site 149, O 139 (Ga3)", "note": "Its form is shallow in r²SCAN, and may ionise in a larger cell. Its form is of a sort that in HSE06 is almost never as stable as charge +1, except in Ga-rich films with no In.", "r²SCAN": 1.24, "LAK": 1.35, "HSE06": 1.26}, {"member": "cell 4, site 159, O 95 (InGaZn)", "note": "Its form is shallow in r²SCAN, and may ionise in a larger cell. Its form leaves a lasting rearrangement of the film. Its form is of a sort that in HSE06 is almost never as stable as charge +1, except in Ga-rich films with no In.", "r²SCAN": 1.52, "LAK": 1.64, "HSE06": 1.56}, {"member": "cell 5, site 133, O 122 (Ga2)", "note": "Its form leaves a lasting rearrangement of the film. Its form is of a sort that in HSE06 is almost never as stable as charge +1, except in Ga-rich films with no In.", "r²SCAN": 1.12, "LAK": 1.25, "HSE06": 1.11}, {"member": "cell 5, site 136, O 137 (In2Ga)", "note": "Its form leaves a lasting rearrangement of the film. Its form is of a sort that in HSE06 is almost never as stable as charge +1, except in Ga-rich films with no In.", "r²SCAN": 0.9, "LAK": 1.01, "HSE06": 0.9}, {"member": "cell 5, site 144, O 163 (GaZn2)", "note": "Its form leaves a lasting rearrangement of the film. Its form is of a sort that in HSE06 is almost never as stable as charge +1, except in Ga-rich films with no In.", "r²SCAN": 1.1, "LAK": 1.19, "HSE06": 1.09}, {"member": "cell 5, site 85, O 85 (InGa)", "note": "Its form is of a sort that in HSE06 is almost never as stable as charge +1, except in Ga-rich films with no In.", "r²SCAN": 1.26, "LAK": 1.46, "HSE06": 1.25}, {"member": "cell 6, site 126, O 135 (InGa2)", "note": "Its form leaves a lasting rearrangement of the film. Its form is of a sort that in HSE06 is almost never as stable as charge +1, except in Ga-rich films with no In. Its form relaxes to another structure in HSE06.", "r²SCAN": 1.33, "LAK": 1.43, "HSE06": 1.33}, {"note": "Its form leaves a lasting rearrangement of the film. Its form lies over another that a wider search found at its site. Its form is of a sort that in HSE06 is almost never as stable as charge +1, except in Ga-rich films with no In.", "r²SCAN": 1.24, "LAK": 1.37, "HSE06": 1.28}, {"member": "cell 6, site 136, O 138 (Ga2Zn)", "note": "Its form leaves a lasting rearrangement of the film. Its form is of a sort that in HSE06 is almost never as stable as charge +1, except in Ga-rich films with no In.", "r²SCAN": 1.87, "LAK": 1.95, "HSE06": 1.91}, {"member": "cell 6, site 145, O 83 (InGa)", "note": "Its form leaves a lasting rearrangement of the film. Its form lies over another that a wider search found at its site. Its form is of a sort that in HSE06 is almost never as stable as charge +1, except in Ga-rich films with no In.", "r²SCAN": 0.74, "LAK": 0.86, "HSE06": 0.73}, {"member": "cell 6, site 145, from a search of the whole cell, O 85 (InGa)", "note": "Its form leaves a lasting rearrangement of the film. Its form is of a sort that in HSE06 is almost never as stable as charge +1, except in Ga-rich films with no In.", "r²SCAN": 1.28, "LAK": 1.39, "HSE06": 1.3}, {"note": "Its form leaves a lasting rearrangement of the film. Its form is of a sort that in HSE06 is almost never as stable as charge +1, except in Ga-rich films with no In.", "r²SCAN": 0.77, "LAK": 0.86, "HSE06": 0.75}, {"member": "cell 7, site 161, O 93 (Ga2)", "note": "Its form is shallow in r²SCAN, and may ionise in a larger cell. Its form is of a sort that in HSE06 is almost never as stable as charge +1, except in Ga-rich films with no In.", "r²SCAN": 1.69, "HSE06": 1.71}, {"note": "Its form is of a sort that in HSE06 is almost never as stable as charge +1, except in Ga-rich films with no In.", "r²SCAN": 1.33, "LAK": 1.43, "HSE06": 1.33}, {"member": "cell 7, site 89, O 143 (InGa2)", "note": "Its form leaves a lasting rearrangement of the film. Its form lies over another that a wider search found at its site. Its form is of a sort that in HSE06 is almost never as stable as charge +1, except in Ga-rich films with no In.", "r²SCAN": 0.55, "LAK": 0.6, "HSE06": 0.5}, {"member": "cell 7, site 89, from a search of the whole cell, O 113 (Ga2)", "note": "Its form leaves a lasting rearrangement of the film. Its form is of a sort that in HSE06 is almost never as stable as charge +1, except in Ga-rich films with no In.", "r²SCAN": 1.08, "LAK": 1.17, "HSE06": 1.08}, {"note": "Its form is of a sort that in HSE06 is almost never as stable as charge +1, except in Ga-rich films with no In.", "r²SCAN": 0.5, "LAK": 0.63, "HSE06": 0.5}, {"member": "cell 8, site 73, O 98 (InGa)", "note": "Its form is of a sort that in HSE06 is almost never as stable as charge +1, except in Ga-rich films with no In.", "r²SCAN": 1.01, "LAK": 1.13, "HSE06": 1.03}, {"member": "cell 8, site 82, O 106 (InGa2)", "note": "Its form is of a sort that in HSE06 is almost never as stable as charge +1, except in Ga-rich films with no In.", "r²SCAN": 1.31, "LAK": 1.45, "HSE06": 1.32}, {"member": "cell 8, site 91, O 166 (In2)", "note": "Its form is of a sort that in HSE06 is almost never as stable as charge +1, except in Ga-rich films with no In.", "r²SCAN": 0.62, "LAK": 0.75}]}, {"quantity": "the O 1s shift of the most changed O within 4 Å at charge −1, with the hole, in eV", "methods_and_checks": ["Plane-wave PAW DFT in VASP 6.6.1, with the potentials In_d, Ga_d_GW, Zn, O and H, at 450 eV, in a periodic amorphous cell of about 72 metal atoms, made self-consistent at the one k-point (¼, ¼, ¼). Each run begins with a rough one in PBEsol, which in a charged cell gives a BRMIX warning, as it starts from neutral atoms. Every run is a single point at a structure that r²SCAN relaxed in our DFT code, in a cell that a learned potential had quenched. A defect's structure is a minimum from a search about one site. It needn't be the lowest there, nor its charge the stable one. The cell has one defect for about 100 O, and a uniform background cancels any charge. Its O are matched to the perfect film's by the least movement, which also names any vacant site, and a distance from the defect is from the nearest of that site and its H. r²SCAN and LAK are meta-GGAs, and HSE06 is a screened hybrid. A shift is a core electron's binding energy, as XPS sees it, less its element's mean in the perfect cell. An initial-state shift has no hole, and is that of the depth of r²SCAN's 1s level, for the metals too. A shift with the hole comes from the cost in total energy of taking an electron from one atom's O 1s, In 3d, Ga 2p or Zn 2p shell and out of the cell, while the valence electrons relax, without spin, and the atoms and the other core electrons are held. That cost less the 1s level's depth is set against its mean over eight O, or two atoms of that metal, drawn at random from the perfect cell, and the difference is added to the initial-state shift. A defect's cell is aligned with the perfect one on the levels of the half of the atoms that lie furthest from the defect. The atoms described are any hydroxyl's O, the nearest metal to any H on metal and, where electrons are trapped, the nearby metal or pair of metals whose spheres gain most s electrons in r²SCAN. Beside an H, those must also match the metals that hold the electrons in our DFT code. If that leaves no O or no metal, the most changed one is added, which is that within 4 Å whose 1s level the defect moves most, up or down. In, Ga and Zn count as bonded to O within 2.65, 2.35 and 2.5 Å, and to H within 2.45, 2.2 and 2.25, and H to O within 1.3. An initial-state shift can have the wrong sign beside a defect: in our first 450 or so defects, r²SCAN's hole added 0.4 to 1.0 eV at a hydroxyl, and took 0.3 to 1.0 eV from a metal with trapped electrons, 0.2 ± 0.1 from a hydride's metal and 0.1 ± 0.2 from an O beside a vacancy. Beside a charged defect that was alone, with no free carriers, the shifts would be roughly 0.2 eV higher for each positive charge and lower for each negative one, which can be 100% of them, and that isn't added. The few drawn atoms leave the zero of the shifts with a hole unsure by about 0.04 eV, or 8% of a shift of 0.5 eV. In five defects' cells, a cutoff of 600 eV or four k-points moved r²SCAN's shifts by at most 0.01 eV, or 2% of their mean size. Between gases, such shifts were within about 5% of those of PySCF with all electrons, though each metal had only two or three gases. No larger cell was tried, and no second code has repeated a film. Against hydroxyls' measured O 1s shifts in eight crystalline hydroxides and oxyhydroxides, r²SCAN's were 14% (0.16 eV) off on average, mostly too small, which passes our bar of 25%. LAK's and HSE06's were 12% off. In amorphous InGaZnO₄, ZnGa₂O₄ and ZnAl₂O₄, seven separations of O 1s from a metal's line, less the same in that metal's own oxide, were 92% (0.23 eV) off in r²SCAN, which misses that bar, though the sources themselves scatter by 0.1 to 0.3 eV. The shifts of metal–metal bonds in GaSe and InSe had the right sign and were 33% too small, but are too few for a test. No shift at a vacancy or a hydride was checked."], "members": [{"member": "cell 1, site 108, O 165 (Ga3)", "note": "Its form is of a sort that usually isn't the lowest at this charge.", "r²SCAN": 0.29, "LAK": 0.28, "HSE06": 0.29}, {"member": "cell 1, site 158, O 114 (In2GaZn)", "note": "Its form leaves a lasting rearrangement of the film. Its form is of a sort that usually isn't the lowest at this charge.", "HSE06": -0.54}, {"member": "cell 1, site 78, O 165 (Ga2Zn)", "note": "Its form is of a sort that usually isn't the lowest at this charge.", "r²SCAN": 0.29, "LAK": 0.26, "HSE06": 0.28}, {"member": "cell 1, site 95, O 150 (Ga2Zn)", "note": "Its form is of a sort that usually isn't the lowest at this charge.", "r²SCAN": -0.65, "LAK": -0.67, "HSE06": -0.68}, {"note": "Its form leaves a lasting rearrangement of the film. Its form is of a sort that usually isn't the lowest at this charge.", "r²SCAN": -0.79, "LAK": -0.81, "HSE06": -0.81}, {"note": "Its form is of a sort that usually isn't the lowest at this charge.", "r²SCAN": -0.73, "LAK": -0.76, "HSE06": -0.77}, {"member": "cell 2, site 164, O 168 (InGaZn)", "note": "Its form is of a sort that usually isn't the lowest at this charge.", "r²SCAN": -0.82, "LAK": -0.86, "HSE06": -0.85}, {"member": "cell 2, site 75, O 125 (InGa2)", "note": "Its form is of a sort that usually isn't the lowest at this charge.", "r²SCAN": -1.05, "LAK": -1.07, "HSE06": -1.08}, {"member": "cell 3, site 107, O 136 (Ga2Zn)", "note": "Its form is of a sort that usually isn't the lowest at this charge.", "r²SCAN": -1.1, "LAK": -1.13, "HSE06": -1.14}, {"member": "cell 3, site 129, O 157 (In2Ga)", "note": "Its form leaves a lasting rearrangement of the film. Its form is of a sort that usually isn't the lowest at this charge.", "r²SCAN": -0.53, "LAK": -0.5, "HSE06": -0.53}, {"member": "cell 3, site 134, O 98 (In2GaZn)", "note": "Its form is of a sort that usually isn't the lowest at this charge.", "r²SCAN": -0.67, "LAK": -0.71, "HSE06": -0.69}, {"member": "cell 3, site 72, O 141 (Ga2Zn)", "note": "Its form is of a sort that usually isn't the lowest at this charge.", "HSE06": -0.54}, {"member": "cell 4, site 108, O 93 (Ga3Zn)", "note": "Its form is of a sort that usually isn't the lowest at this charge.", "r²SCAN": 0.02, "LAK": 0.0, "HSE06": 0.02}, {"note": "Its form is of a sort that usually isn't the lowest at this charge.", "r²SCAN": -0.5}, {"member": "cell 4, site 149, O 99 (InGa2Zn)", "note": "Its form is of a sort that usually isn't the lowest at this charge.", "r²SCAN": -0.35, "LAK": -0.38, "HSE06": -0.34}, {"member": "cell 4, site 159, O 119 (In2Ga)", "note": "Its form is of a sort that usually isn't the lowest at this charge.", "r²SCAN": -0.23, "LAK": -0.24, "HSE06": -0.21}, {"member": "cell 5, site 133, O 166 (Ga2Zn2)", "note": "Its form is of a sort that usually isn't the lowest at this charge.", "r²SCAN": -0.19, "LAK": -0.22, "HSE06": -0.22}, {"member": "cell 5, site 136, O 105 (Ga3)", "note": "Its form is of a sort that usually isn't the lowest at this charge.", "r²SCAN": -0.18, "LAK": -0.19, "HSE06": -0.18}, {"member": "cell 5, site 144, O 117 (In2Zn)", "note": "Its form is of a sort that usually isn't the lowest at this charge.", "r²SCAN": -0.93, "LAK": -0.94, "HSE06": -0.95}, {"note": "Its form is of a sort that usually isn't the lowest at this charge.", "r²SCAN": -0.47, "LAK": -0.48, "HSE06": -0.48}, {"member": "cell 6, site 126, O 94 (InGa2Zn)", "note": "Its form leaves a lasting rearrangement of the film. Its form is of a sort that usually isn't the lowest at this charge.", "r²SCAN": 0.19, "LAK": 0.17, "HSE06": 0.2}, {"note": "Its form leaves a lasting rearrangement of the film. Its form is of a sort that usually isn't the lowest at this charge.", "r²SCAN": -0.68, "LAK": -0.72, "HSE06": -0.7}, {"member": "cell 6, site 136, O 85 (InGaZn)", "note": "Its form is of a sort that usually isn't the lowest at this charge.", "r²SCAN": -0.66, "LAK": -0.7, "HSE06": -0.71}, {"member": "cell 6, site 145, O 115 (Ga2)", "note": "Its form is of a sort that usually isn't the lowest at this charge.", "r²SCAN": -0.72, "LAK": -0.69, "HSE06": -0.75}, {"note": "Its form leaves a lasting rearrangement of the film. Its form is of a sort that usually isn't the lowest at this charge.", "r²SCAN": -0.03, "LAK": -0.03, "HSE06": -0.04}, {"member": "cell 7, site 161, O 99 (Ga3)", "note": "Its form leaves a lasting rearrangement of the film. Its form is of a sort that usually isn't the lowest at this charge."}, {"note": "Its form leaves a lasting rearrangement of the film. Its form is of a sort that usually isn't the lowest at this charge.", "r²SCAN": -0.57, "LAK": -0.57, "HSE06": -0.6}, {"member": "cell 7, site 89, O 140 (Ga4)", "note": "Its form leaves a lasting rearrangement of the film. Its form is of a sort that usually isn't the lowest at this charge.", "r²SCAN": 0.44, "LAK": 0.44, "HSE06": 0.44}, {"note": "Its form leaves a lasting rearrangement of the film. Its form lies over another that a wider search found at its site. Its form is of a sort that usually isn't the lowest at this charge."}, {"member": "cell 8, site 73, O 143 (InGa2)", "note": "Its form leaves a lasting rearrangement of the film. Its form is of a sort that usually isn't the lowest at this charge.", "r²SCAN": -0.42, "LAK": -0.42, "HSE06": -0.43}, {"member": "cell 8, site 82, O 167 (Ga3)", "note": "Its form is of a sort that usually isn't the lowest at this charge."}, {"member": "cell 8, site 91, O 166 (In2Ga)", "note": "Its form is of a sort that usually isn't the lowest at this charge.", "r²SCAN": -0.68, "LAK": -0.69, "HSE06": -0.69}]}, {"quantity": "the Zn 2p shift of the nearest metal to an H on metal at charge −1, with the hole, in eV", "methods_and_checks": ["Plane-wave PAW DFT in VASP 6.6.1, with the potentials In_d, Ga_d_GW, Zn, O and H, at 450 eV, in a periodic amorphous cell of about 72 metal atoms, made self-consistent at the one k-point (¼, ¼, ¼). Each run begins with a rough one in PBEsol, which in a charged cell gives a BRMIX warning, as it starts from neutral atoms. Every run is a single point at a structure that r²SCAN relaxed in our DFT code, in a cell that a learned potential had quenched. A defect's structure is a minimum from a search about one site. It needn't be the lowest there, nor its charge the stable one. The cell has one defect for about 100 O, and a uniform background cancels any charge. Its O are matched to the perfect film's by the least movement, which also names any vacant site, and a distance from the defect is from the nearest of that site and its H. r²SCAN and LAK are meta-GGAs, and HSE06 is a screened hybrid. A shift is a core electron's binding energy, as XPS sees it, less its element's mean in the perfect cell. An initial-state shift has no hole, and is that of the depth of r²SCAN's 1s level, for the metals too. A shift with the hole comes from the cost in total energy of taking an electron from one atom's O 1s, In 3d, Ga 2p or Zn 2p shell and out of the cell, while the valence electrons relax, without spin, and the atoms and the other core electrons are held. That cost less the 1s level's depth is set against its mean over eight O, or two atoms of that metal, drawn at random from the perfect cell, and the difference is added to the initial-state shift. A defect's cell is aligned with the perfect one on the levels of the half of the atoms that lie furthest from the defect. The atoms described are any hydroxyl's O, the nearest metal to any H on metal and, where electrons are trapped, the nearby metal or pair of metals whose spheres gain most s electrons in r²SCAN. Beside an H, those must also match the metals that hold the electrons in our DFT code. If that leaves no O or no metal, the most changed one is added, which is that within 4 Å whose 1s level the defect moves most, up or down. In, Ga and Zn count as bonded to O within 2.65, 2.35 and 2.5 Å, and to H within 2.45, 2.2 and 2.25, and H to O within 1.3. An initial-state shift can have the wrong sign beside a defect: in our first 450 or so defects, r²SCAN's hole added 0.4 to 1.0 eV at a hydroxyl, and took 0.3 to 1.0 eV from a metal with trapped electrons, 0.2 ± 0.1 from a hydride's metal and 0.1 ± 0.2 from an O beside a vacancy. Beside a charged defect that was alone, with no free carriers, the shifts would be roughly 0.2 eV higher for each positive charge and lower for each negative one, which can be 100% of them, and that isn't added. The few drawn atoms leave the zero of the shifts with a hole unsure by about 0.04 eV, or 8% of a shift of 0.5 eV. In five defects' cells, a cutoff of 600 eV or four k-points moved r²SCAN's shifts by at most 0.01 eV, or 2% of their mean size. Between gases, such shifts were within about 5% of those of PySCF with all electrons, though each metal had only two or three gases. No larger cell was tried, and no second code has repeated a film. Against hydroxyls' measured O 1s shifts in eight crystalline hydroxides and oxyhydroxides, r²SCAN's were 14% (0.16 eV) off on average, mostly too small, which passes our bar of 25%. LAK's and HSE06's were 12% off. In amorphous InGaZnO₄, ZnGa₂O₄ and ZnAl₂O₄, seven separations of O 1s from a metal's line, less the same in that metal's own oxide, were 92% (0.23 eV) off in r²SCAN, which misses that bar, though the sources themselves scatter by 0.1 to 0.3 eV. The shifts of metal–metal bonds in GaSe and InSe had the right sign and were 33% too small, but are too few for a test. No shift at a vacancy or a hydride was checked."], "members": [{"member": "cell 1, site 108, Zn 69 (4 O and 1 H)", "note": "Its form is of a sort that usually isn't the lowest at this charge.", "r²SCAN": -0.06, "LAK": -0.12, "HSE06": -0.12}, {"member": "cell 3, site 134, Zn 67 (3 O and 1 H)", "note": "Its form is of a sort that usually isn't the lowest at this charge.", "r²SCAN": 0.03, "LAK": -0.01, "HSE06": 0.01}, {"member": "cell 5, site 144, Zn 69 (4 O and 1 H)", "note": "Its form is of a sort that usually isn't the lowest at this charge.", "r²SCAN": -0.07, "LAK": -0.09, "HSE06": -0.08}, {"member": "cell 6, site 136, Zn 66 (4 O and 1 H)", "note": "Its form is of a sort that usually isn't the lowest at this charge.", "r²SCAN": -0.31, "LAK": -0.33, "HSE06": -0.35}, {"note": "Its form leaves a lasting rearrangement of the film. Its form is of a sort that usually isn't the lowest at this charge.", "r²SCAN": 0.55, "LAK": 0.57, "HSE06": 0.53}], "agreement": {"margin": 0.05, "all methods": {"on_each_member's_sign": {"agree": 4, "disagree": 0, "too_close_to_tell": 1}, "on_each_pair's_order": {"agree": 9, "disagree": 0, "too_close_to_tell": 1}}, "LAK against r²SCAN": {"on_each_member's_sign": {"agree": 4, "disagree": 0, "too_close_to_tell": 1}, "on_each_pair's_order": {"agree": 9, "disagree": 0, "too_close_to_tell": 1}, "mean_difference": -0.024, "mean_absolute_difference_as_percent_of_the_mean_size": 15.7, "mean_absolute_difference_in_changes_between_members_as_percent_of_their_mean_size": 9.9}, "HSE06 against r²SCAN": {"on_each_member's_sign": {"agree": 4, "disagree": 0, "too_close_to_tell": 1}, "on_each_pair's_order": {"agree": 9, "disagree": 0, "too_close_to_tell": 1}, "mean_difference": -0.03, "mean_absolute_difference_as_percent_of_the_mean_size": 14.7, "mean_absolute_difference_in_changes_between_members_as_percent_of_their_mean_size": 6.6}}}, {"quantity": "the Ga 2p shift of the nearest metal to an H on metal at charge −1, with the hole, in eV", "methods_and_checks": ["Plane-wave PAW DFT in VASP 6.6.1, with the potentials In_d, Ga_d_GW, Zn, O and H, at 450 eV, in a periodic amorphous cell of about 72 metal atoms, made self-consistent at the one k-point (¼, ¼, ¼). Each run begins with a rough one in PBEsol, which in a charged cell gives a BRMIX warning, as it starts from neutral atoms. Every run is a single point at a structure that r²SCAN relaxed in our DFT code, in a cell that a learned potential had quenched. A defect's structure is a minimum from a search about one site. It needn't be the lowest there, nor its charge the stable one. The cell has one defect for about 100 O, and a uniform background cancels any charge. Its O are matched to the perfect film's by the least movement, which also names any vacant site, and a distance from the defect is from the nearest of that site and its H. r²SCAN and LAK are meta-GGAs, and HSE06 is a screened hybrid. A shift is a core electron's binding energy, as XPS sees it, less its element's mean in the perfect cell. An initial-state shift has no hole, and is that of the depth of r²SCAN's 1s level, for the metals too. A shift with the hole comes from the cost in total energy of taking an electron from one atom's O 1s, In 3d, Ga 2p or Zn 2p shell and out of the cell, while the valence electrons relax, without spin, and the atoms and the other core electrons are held. That cost less the 1s level's depth is set against its mean over eight O, or two atoms of that metal, drawn at random from the perfect cell, and the difference is added to the initial-state shift. A defect's cell is aligned with the perfect one on the levels of the half of the atoms that lie furthest from the defect. The atoms described are any hydroxyl's O, the nearest metal to any H on metal and, where electrons are trapped, the nearby metal or pair of metals whose spheres gain most s electrons in r²SCAN. Beside an H, those must also match the metals that hold the electrons in our DFT code. If that leaves no O or no metal, the most changed one is added, which is that within 4 Å whose 1s level the defect moves most, up or down. In, Ga and Zn count as bonded to O within 2.65, 2.35 and 2.5 Å, and to H within 2.45, 2.2 and 2.25, and H to O within 1.3. An initial-state shift can have the wrong sign beside a defect: in our first 450 or so defects, r²SCAN's hole added 0.4 to 1.0 eV at a hydroxyl, and took 0.3 to 1.0 eV from a metal with trapped electrons, 0.2 ± 0.1 from a hydride's metal and 0.1 ± 0.2 from an O beside a vacancy. Beside a charged defect that was alone, with no free carriers, the shifts would be roughly 0.2 eV higher for each positive charge and lower for each negative one, which can be 100% of them, and that isn't added. The few drawn atoms leave the zero of the shifts with a hole unsure by about 0.04 eV, or 8% of a shift of 0.5 eV. In five defects' cells, a cutoff of 600 eV or four k-points moved r²SCAN's shifts by at most 0.01 eV, or 2% of their mean size. Between gases, such shifts were within about 5% of those of PySCF with all electrons, though each metal had only two or three gases. No larger cell was tried, and no second code has repeated a film. Against hydroxyls' measured O 1s shifts in eight crystalline hydroxides and oxyhydroxides, r²SCAN's were 14% (0.16 eV) off on average, mostly too small, which passes our bar of 25%. LAK's and HSE06's were 12% off. In amorphous InGaZnO₄, ZnGa₂O₄ and ZnAl₂O₄, seven separations of O 1s from a metal's line, less the same in that metal's own oxide, were 92% (0.23 eV) off in r²SCAN, which misses that bar, though the sources themselves scatter by 0.1 to 0.3 eV. The shifts of metal–metal bonds in GaSe and InSe had the right sign and were 33% too small, but are too few for a test. No shift at a vacancy or a hydride was checked."], "members": [{"member": "cell 1, site 158, Ga 13 (5 O and 1 H)", "note": "Its form leaves a lasting rearrangement of the film. Its form is of a sort that usually isn't the lowest at this charge.", "r²SCAN": -0.69, "LAK": -0.67, "HSE06": -0.73}, {"member": "cell 1, site 78, Ga 40 (4 O and 1 H)", "note": "Its form is of a sort that usually isn't the lowest at this charge.", "r²SCAN": -0.34, "LAK": -0.3, "HSE06": -0.37}, {"member": "cell 1, site 95, Ga 18 (4 O and 1 H)", "note": "Its form is of a sort that usually isn't the lowest at this charge.", "r²SCAN": -0.19, "LAK": -0.17, "HSE06": -0.2}, {"note": "Its form leaves a lasting rearrangement of the film. Its form is of a sort that usually isn't the lowest at this charge.", "r²SCAN": -0.42, "LAK": -0.43, "HSE06": -0.48}, {"note": "Its form is of a sort that usually isn't the lowest at this charge.", "r²SCAN": -0.38, "LAK": -0.39, "HSE06": -0.41}, {"member": "cell 2, site 164, Ga 13 (3 O and 1 H)", "note": "Its form is of a sort that usually isn't the lowest at this charge.", "r²SCAN": -0.21, "LAK": -0.24, "HSE06": -0.22}, {"member": "cell 3, site 107, Ga 55 (4 O and 1 H)", "note": "Its form is of a sort that usually isn't the lowest at this charge.", "HSE06": -0.54}, {"member": "cell 3, site 129, Ga 36 (3 O and 1 H)", "note": "Its form leaves a lasting rearrangement of the film. Its form is of a sort that usually isn't the lowest at this charge.", "r²SCAN": 0.17, "LAK": 0.19}, {"member": "cell 3, site 72, Ga 58 (4 O and 1 H)", "note": "Its form is of a sort that usually isn't the lowest at this charge.", "r²SCAN": -0.74, "LAK": -0.72, "HSE06": -0.79}, {"member": "cell 4, site 108, Ga 27 (4 O and 1 H)", "note": "Its form is of a sort that usually isn't the lowest at this charge.", "r²SCAN": -0.31, "LAK": -0.3, "HSE06": -0.33}, {"note": "Its form is of a sort that usually isn't the lowest at this charge.", "r²SCAN": -0.04, "LAK": -0.02, "HSE06": -0.05}, {"member": "cell 4, site 149, Ga 48 (3 O and 1 H)", "note": "Its form is of a sort that usually isn't the lowest at this charge.", "r²SCAN": -0.35, "LAK": -0.39, "HSE06": -0.36}, {"member": "cell 5, site 133, Ga 48 (5 O and 1 H)", "note": "Its form is of a sort that usually isn't the lowest at this charge.", "r²SCAN": -0.56}, {"member": "cell 5, site 136, Ga 28 (4 O and 1 H)", "note": "Its form is of a sort that usually isn't the lowest at this charge.", "r²SCAN": -0.04, "LAK": -0.01, "HSE06": -0.03}, {"member": "cell 5, site 85, Ga 52 (4 O and 1 H)", "note": "Its form is of a sort that usually isn't the lowest at this charge.", "HSE06": -0.17}, {"note": "Its form leaves a lasting rearrangement of the film. Its form is of a sort that usually isn't the lowest at this charge.", "r²SCAN": -0.34, "LAK": -0.29, "HSE06": -0.34}, {"member": "cell 6, site 145, Ga 35 (4 O and 1 H)", "note": "Its form is of a sort that usually isn't the lowest at this charge.", "r²SCAN": -0.55, "HSE06": -0.57}, {"note": "Its form leaves a lasting rearrangement of the film. Its form is of a sort that usually isn't the lowest at this charge.", "r²SCAN": -0.45, "LAK": -0.47, "HSE06": -0.47}, {"member": "cell 7, site 89, Ga 30 (5 O and 1 H)", "note": "Its form leaves a lasting rearrangement of the film. Its form is of a sort that usually isn't the lowest at this charge.", "r²SCAN": -0.18, "HSE06": -0.18}, {"member": "cell 8, site 73, Ga 41 (3 O and 1 H)", "note": "Its form leaves a lasting rearrangement of the film. Its form is of a sort that usually isn't the lowest at this charge.", "r²SCAN": -0.07, "LAK": -0.08, "HSE06": -0.09}, {"member": "cell 8, site 82, Ga 40 (4 O and 1 H)", "note": "Its form is of a sort that usually isn't the lowest at this charge.", "r²SCAN": -0.91, "LAK": -0.95, "HSE06": -0.93}]}, {"quantity": "the Ga 2p shift of a metal with a share of the trapped electrons at charge −1 (with two electrons trapped on metals), with the hole, in eV", "methods_and_checks": ["Plane-wave PAW DFT in VASP 6.6.1, with the potentials In_d, Ga_d_GW, Zn, O and H, at 450 eV, in a periodic amorphous cell of about 72 metal atoms, made self-consistent at the one k-point (¼, ¼, ¼). Each run begins with a rough one in PBEsol, which in a charged cell gives a BRMIX warning, as it starts from neutral atoms. Every run is a single point at a structure that r²SCAN relaxed in our DFT code, in a cell that a learned potential had quenched. A defect's structure is a minimum from a search about one site. It needn't be the lowest there, nor its charge the stable one. The cell has one defect for about 100 O, and a uniform background cancels any charge. Its O are matched to the perfect film's by the least movement, which also names any vacant site, and a distance from the defect is from the nearest of that site and its H. r²SCAN and LAK are meta-GGAs, and HSE06 is a screened hybrid. A shift is a core electron's binding energy, as XPS sees it, less its element's mean in the perfect cell. An initial-state shift has no hole, and is that of the depth of r²SCAN's 1s level, for the metals too. A shift with the hole comes from the cost in total energy of taking an electron from one atom's O 1s, In 3d, Ga 2p or Zn 2p shell and out of the cell, while the valence electrons relax, without spin, and the atoms and the other core electrons are held. That cost less the 1s level's depth is set against its mean over eight O, or two atoms of that metal, drawn at random from the perfect cell, and the difference is added to the initial-state shift. A defect's cell is aligned with the perfect one on the levels of the half of the atoms that lie furthest from the defect. The atoms described are any hydroxyl's O, the nearest metal to any H on metal and, where electrons are trapped, the nearby metal or pair of metals whose spheres gain most s electrons in r²SCAN. Beside an H, those must also match the metals that hold the electrons in our DFT code. If that leaves no O or no metal, the most changed one is added, which is that within 4 Å whose 1s level the defect moves most, up or down. In, Ga and Zn count as bonded to O within 2.65, 2.35 and 2.5 Å, and to H within 2.45, 2.2 and 2.25, and H to O within 1.3. An initial-state shift can have the wrong sign beside a defect: in our first 450 or so defects, r²SCAN's hole added 0.4 to 1.0 eV at a hydroxyl, and took 0.3 to 1.0 eV from a metal with trapped electrons, 0.2 ± 0.1 from a hydride's metal and 0.1 ± 0.2 from an O beside a vacancy. Beside a charged defect that was alone, with no free carriers, the shifts would be roughly 0.2 eV higher for each positive charge and lower for each negative one, which can be 100% of them, and that isn't added. The few drawn atoms leave the zero of the shifts with a hole unsure by about 0.04 eV, or 8% of a shift of 0.5 eV. In five defects' cells, a cutoff of 600 eV or four k-points moved r²SCAN's shifts by at most 0.01 eV, or 2% of their mean size. Between gases, such shifts were within about 5% of those of PySCF with all electrons, though each metal had only two or three gases. No larger cell was tried, and no second code has repeated a film. Against hydroxyls' measured O 1s shifts in eight crystalline hydroxides and oxyhydroxides, r²SCAN's were 14% (0.16 eV) off on average, mostly too small, which passes our bar of 25%. LAK's and HSE06's were 12% off. In amorphous InGaZnO₄, ZnGa₂O₄ and ZnAl₂O₄, seven separations of O 1s from a metal's line, less the same in that metal's own oxide, were 92% (0.23 eV) off in r²SCAN, which misses that bar, though the sources themselves scatter by 0.1 to 0.3 eV. The shifts of metal–metal bonds in GaSe and InSe had the right sign and were 33% too small, but are too few for a test. No shift at a vacancy or a hydride was checked."], "members": [{"note": "Its form leaves a lasting rearrangement of the film. Its form is of a sort that in HSE06 is almost never as stable as charge +1, except in Ga-rich films with no In.", "r²SCAN": -0.41, "LAK": -0.46, "HSE06": -0.43}, {"note": "Its form leaves a lasting rearrangement of the film. Its form is of a sort that in HSE06 is almost never as stable as charge +1, except in Ga-rich films with no In.", "r²SCAN": -0.71, "LAK": -0.75, "HSE06": -0.76}, {"member": "cell 2, site 164, Ga 13 (3 O)", "note": "Its form is shallow in r²SCAN, and may ionise in a larger cell. Its form lies over another that a wider search found at its site. Its form is of a sort that in HSE06 is almost never as stable as charge +1, except in Ga-rich films with no In.", "r²SCAN": -0.8, "LAK": -0.85, "HSE06": -0.9}, {"member": "cell 3, site 107, Ga 45 (3 O)", "note": "Its form is of a sort that in HSE06 is almost never as stable as charge +1, except in Ga-rich films with no In.", "r²SCAN": -0.34, "LAK": -0.35, "HSE06": -0.35}, {"member": "cell 3, site 129, Ga 29 (3 O)", "note": "Its form leaves a lasting rearrangement of the film. Its form is of a sort that in HSE06 is almost never as stable as charge +1, except in Ga-rich films with no In.", "r²SCAN": -0.44, "LAK": -0.47, "HSE06": -0.47}, {"member": "cell 4, site 108, Ga 54 (3 O)", "note": "Its form leaves a lasting rearrangement of the film. Its form is of a sort that in HSE06 is almost never as stable as charge +1, except in Ga-rich films with no In.", "LAK": -0.29}, {"member": "cell 5, site 136, Ga 54 (3 O)", "note": "Its form leaves a lasting rearrangement of the film. Its form is of a sort that in HSE06 is almost never as stable as charge +1, except in Ga-rich films with no In.", "r²SCAN": -0.42, "LAK": -0.45, "HSE06": -0.46}, {"member": "cell 5, site 144, Ga 42 (3 O)", "note": "Its form leaves a lasting rearrangement of the film. Its form is of a sort that in HSE06 is almost never as stable as charge +1, except in Ga-rich films with no In.", "r²SCAN": -0.75, "LAK": -0.77, "HSE06": -0.83}, {"note": "Its form leaves a lasting rearrangement of the film. Its form lies over another that a wider search found at its site. Its form is of a sort that in HSE06 is almost never as stable as charge +1, except in Ga-rich films with no In.", "r²SCAN": -0.29, "LAK": -0.34, "HSE06": -0.31}, {"member": "cell 6, site 145, Ga 35 (3 O)", "note": "Its form leaves a lasting rearrangement of the film. Its form lies over another that a wider search found at its site. Its form is of a sort that in HSE06 is almost never as stable as charge +1, except in Ga-rich films with no In.", "HSE06": -0.55}, {"member": "cell 6, site 145, Ga 42 (3 O)", "note": "Its form leaves a lasting rearrangement of the film. Its form lies over another that a wider search found at its site. Its form is of a sort that in HSE06 is almost never as stable as charge +1, except in Ga-rich films with no In.", "r²SCAN": -0.2, "LAK": -0.2, "HSE06": -0.22}, {"member": "cell 6, site 145, from a search of the whole cell, Ga 32 (3 O)", "note": "Its form leaves a lasting rearrangement of the film. Its form is of a sort that in HSE06 is almost never as stable as charge +1, except in Ga-rich films with no In.", "r²SCAN": -0.3, "LAK": -0.33, "HSE06": -0.3}, {"note": "Its form leaves a lasting rearrangement of the film. Its form is of a sort that in HSE06 is almost never as stable as charge +1, except in Ga-rich films with no In.", "r²SCAN": -0.71, "LAK": -0.75, "HSE06": -0.73}, {"member": "cell 7, site 161, Ga 49 (3 O)", "note": "Its form is shallow in r²SCAN, and may ionise in a larger cell. Its form is of a sort that in HSE06 is almost never as stable as charge +1, except in Ga-rich films with no In.", "r²SCAN": -1.13, "LAK": -1.17, "HSE06": -1.24}, {"note": "Its form is of a sort that in HSE06 is almost never as stable as charge +1, except in Ga-rich films with no In.", "r²SCAN": 0.06, "LAK": 0.04, "HSE06": 0.08}, {"member": "cell 8, site 73, Ga 15 (3 O)", "note": "Its form is of a sort that in HSE06 is almost never as stable as charge +1, except in Ga-rich films with no In.", "r²SCAN": -0.67, "LAK": -0.73, "HSE06": -0.71}, {"member": "cell 8, site 91, Ga 14 (3 O)", "note": "Its form is of a sort that in HSE06 is almost never as stable as charge +1, except in Ga-rich films with no In.", "r²SCAN": -1.12, "LAK": -1.18, "HSE06": -1.18}]}, {"quantity": "the In 3d shift of the most changed metal within 4 Å at charge +1, with the hole, in eV", "methods_and_checks": ["Plane-wave PAW DFT in VASP 6.6.1, with the potentials In_d, Ga_d_GW, Zn, O and H, at 450 eV, in a periodic amorphous cell of about 72 metal atoms, made self-consistent at the one k-point (¼, ¼, ¼). Each run begins with a rough one in PBEsol, which in a charged cell gives a BRMIX warning, as it starts from neutral atoms. Every run is a single point at a structure that r²SCAN relaxed in our DFT code, in a cell that a learned potential had quenched. A defect's structure is a minimum from a search about one site. It needn't be the lowest there, nor its charge the stable one. The cell has one defect for about 100 O, and a uniform background cancels any charge. Its O are matched to the perfect film's by the least movement, which also names any vacant site, and a distance from the defect is from the nearest of that site and its H. r²SCAN and LAK are meta-GGAs, and HSE06 is a screened hybrid. A shift is a core electron's binding energy, as XPS sees it, less its element's mean in the perfect cell. An initial-state shift has no hole, and is that of the depth of r²SCAN's 1s level, for the metals too. A shift with the hole comes from the cost in total energy of taking an electron from one atom's O 1s, In 3d, Ga 2p or Zn 2p shell and out of the cell, while the valence electrons relax, without spin, and the atoms and the other core electrons are held. That cost less the 1s level's depth is set against its mean over eight O, or two atoms of that metal, drawn at random from the perfect cell, and the difference is added to the initial-state shift. A defect's cell is aligned with the perfect one on the levels of the half of the atoms that lie furthest from the defect. The atoms described are any hydroxyl's O, the nearest metal to any H on metal and, where electrons are trapped, the nearby metal or pair of metals whose spheres gain most s electrons in r²SCAN. Beside an H, those must also match the metals that hold the electrons in our DFT code. If that leaves no O or no metal, the most changed one is added, which is that within 4 Å whose 1s level the defect moves most, up or down. In, Ga and Zn count as bonded to O within 2.65, 2.35 and 2.5 Å, and to H within 2.45, 2.2 and 2.25, and H to O within 1.3. An initial-state shift can have the wrong sign beside a defect: in our first 450 or so defects, r²SCAN's hole added 0.4 to 1.0 eV at a hydroxyl, and took 0.3 to 1.0 eV from a metal with trapped electrons, 0.2 ± 0.1 from a hydride's metal and 0.1 ± 0.2 from an O beside a vacancy. Beside a charged defect that was alone, with no free carriers, the shifts would be roughly 0.2 eV higher for each positive charge and lower for each negative one, which can be 100% of them, and that isn't added. The few drawn atoms leave the zero of the shifts with a hole unsure by about 0.04 eV, or 8% of a shift of 0.5 eV. In five defects' cells, a cutoff of 600 eV or four k-points moved r²SCAN's shifts by at most 0.01 eV, or 2% of their mean size. Between gases, such shifts were within about 5% of those of PySCF with all electrons, though each metal had only two or three gases. No larger cell was tried, and no second code has repeated a film. Against hydroxyls' measured O 1s shifts in eight crystalline hydroxides and oxyhydroxides, r²SCAN's were 14% (0.16 eV) off on average, mostly too small, which passes our bar of 25%. LAK's and HSE06's were 12% off. In amorphous InGaZnO₄, ZnGa₂O₄ and ZnAl₂O₄, seven separations of O 1s from a metal's line, less the same in that metal's own oxide, were 92% (0.23 eV) off in r²SCAN, which misses that bar, though the sources themselves scatter by 0.1 to 0.3 eV. The shifts of metal–metal bonds in GaSe and InSe had the right sign and were 33% too small, but are too few for a test. No shift at a vacancy or a hydride was checked."], "members": [{"LAK": 0.26, "HSE06": 0.3}, {"member": "cell 3, site 72, In 8 (5 O)"}, {"member": "cell 6, site 126, In 9 (6 O)", "r²SCAN": 0.0, "LAK": 0.03, "HSE06": -0.01}]}, {"quantity": "the Zn 2p shift of a metal with a share of the trapped electrons at charge −1 (with two electrons trapped on metals), with the hole, in eV", "methods_and_checks": ["Plane-wave PAW DFT in VASP 6.6.1, with the potentials In_d, Ga_d_GW, Zn, O and H, at 450 eV, in a periodic amorphous cell of about 72 metal atoms, made self-consistent at the one k-point (¼, ¼, ¼). Each run begins with a rough one in PBEsol, which in a charged cell gives a BRMIX warning, as it starts from neutral atoms. Every run is a single point at a structure that r²SCAN relaxed in our DFT code, in a cell that a learned potential had quenched. A defect's structure is a minimum from a search about one site. It needn't be the lowest there, nor its charge the stable one. The cell has one defect for about 100 O, and a uniform background cancels any charge. Its O are matched to the perfect film's by the least movement, which also names any vacant site, and a distance from the defect is from the nearest of that site and its H. r²SCAN and LAK are meta-GGAs, and HSE06 is a screened hybrid. A shift is a core electron's binding energy, as XPS sees it, less its element's mean in the perfect cell. An initial-state shift has no hole, and is that of the depth of r²SCAN's 1s level, for the metals too. A shift with the hole comes from the cost in total energy of taking an electron from one atom's O 1s, In 3d, Ga 2p or Zn 2p shell and out of the cell, while the valence electrons relax, without spin, and the atoms and the other core electrons are held. That cost less the 1s level's depth is set against its mean over eight O, or two atoms of that metal, drawn at random from the perfect cell, and the difference is added to the initial-state shift. A defect's cell is aligned with the perfect one on the levels of the half of the atoms that lie furthest from the defect. The atoms described are any hydroxyl's O, the nearest metal to any H on metal and, where electrons are trapped, the nearby metal or pair of metals whose spheres gain most s electrons in r²SCAN. Beside an H, those must also match the metals that hold the electrons in our DFT code. If that leaves no O or no metal, the most changed one is added, which is that within 4 Å whose 1s level the defect moves most, up or down. In, Ga and Zn count as bonded to O within 2.65, 2.35 and 2.5 Å, and to H within 2.45, 2.2 and 2.25, and H to O within 1.3. An initial-state shift can have the wrong sign beside a defect: in our first 450 or so defects, r²SCAN's hole added 0.4 to 1.0 eV at a hydroxyl, and took 0.3 to 1.0 eV from a metal with trapped electrons, 0.2 ± 0.1 from a hydride's metal and 0.1 ± 0.2 from an O beside a vacancy. Beside a charged defect that was alone, with no free carriers, the shifts would be roughly 0.2 eV higher for each positive charge and lower for each negative one, which can be 100% of them, and that isn't added. The few drawn atoms leave the zero of the shifts with a hole unsure by about 0.04 eV, or 8% of a shift of 0.5 eV. In five defects' cells, a cutoff of 600 eV or four k-points moved r²SCAN's shifts by at most 0.01 eV, or 2% of their mean size. Between gases, such shifts were within about 5% of those of PySCF with all electrons, though each metal had only two or three gases. No larger cell was tried, and no second code has repeated a film. Against hydroxyls' measured O 1s shifts in eight crystalline hydroxides and oxyhydroxides, r²SCAN's were 14% (0.16 eV) off on average, mostly too small, which passes our bar of 25%. LAK's and HSE06's were 12% off. In amorphous InGaZnO₄, ZnGa₂O₄ and ZnAl₂O₄, seven separations of O 1s from a metal's line, less the same in that metal's own oxide, were 92% (0.23 eV) off in r²SCAN, which misses that bar, though the sources themselves scatter by 0.1 to 0.3 eV. The shifts of metal–metal bonds in GaSe and InSe had the right sign and were 33% too small, but are too few for a test. No shift at a vacancy or a hydride was checked."], "members": [{"member": "cell 2, site 164, Zn 71 (3 O)", "note": "Its form is shallow in r²SCAN, and may ionise in a larger cell. Its form lies over another that a wider search found at its site. Its form is of a sort that in HSE06 is almost never as stable as charge +1, except in Ga-rich films with no In.", "r²SCAN": -0.46, "LAK": -0.54, "HSE06": -0.57}, {"member": "cell 5, site 144, Zn 69 (4 O)", "note": "Its form leaves a lasting rearrangement of the film. Its form is of a sort that in HSE06 is almost never as stable as charge +1, except in Ga-rich films with no In."}, {"member": "cell 7, site 161, Zn 68 (5 O)", "note": "Its form is shallow in r²SCAN, and may ionise in a larger cell. Its form is of a sort that in HSE06 is almost never as stable as charge +1, except in Ga-rich films with no In.", "r²SCAN": -0.28, "LAK": -0.28, "HSE06": -0.39}, {"note": "Its form is of a sort that in HSE06 is almost never as stable as charge +1, except in Ga-rich films with no In.", "r²SCAN": 0.08, "LAK": 0.04, "HSE06": 0.02}, {"member": "cell 7, site 89, Zn 66 (3 O)", "note": "Its form leaves a lasting rearrangement of the film. Its form lies over another that a wider search found at its site. Its form is of a sort that in HSE06 is almost never as stable as charge +1, except in Ga-rich films with no In.", "r²SCAN": -0.36, "LAK": -0.46, "HSE06": -0.44}, {"member": "cell 7, site 89, from a search of the whole cell, Zn 66 (3 O)", "note": "Its form leaves a lasting rearrangement of the film. Its form is of a sort that in HSE06 is almost never as stable as charge +1, except in Ga-rich films with no In.", "r²SCAN": -0.36, "LAK": -0.48, "HSE06": -0.45}]}, {"quantity": "the In 3d shift of the nearest metal to an H on metal at charge −1, with the hole, in eV", "methods_and_checks": ["Plane-wave PAW DFT in VASP 6.6.1, with the potentials In_d, Ga_d_GW, Zn, O and H, at 450 eV, in a periodic amorphous cell of about 72 metal atoms, made self-consistent at the one k-point (¼, ¼, ¼). Each run begins with a rough one in PBEsol, which in a charged cell gives a BRMIX warning, as it starts from neutral atoms. Every run is a single point at a structure that r²SCAN relaxed in our DFT code, in a cell that a learned potential had quenched. A defect's structure is a minimum from a search about one site. It needn't be the lowest there, nor its charge the stable one. The cell has one defect for about 100 O, and a uniform background cancels any charge. Its O are matched to the perfect film's by the least movement, which also names any vacant site, and a distance from the defect is from the nearest of that site and its H. r²SCAN and LAK are meta-GGAs, and HSE06 is a screened hybrid. A shift is a core electron's binding energy, as XPS sees it, less its element's mean in the perfect cell. An initial-state shift has no hole, and is that of the depth of r²SCAN's 1s level, for the metals too. A shift with the hole comes from the cost in total energy of taking an electron from one atom's O 1s, In 3d, Ga 2p or Zn 2p shell and out of the cell, while the valence electrons relax, without spin, and the atoms and the other core electrons are held. That cost less the 1s level's depth is set against its mean over eight O, or two atoms of that metal, drawn at random from the perfect cell, and the difference is added to the initial-state shift. A defect's cell is aligned with the perfect one on the levels of the half of the atoms that lie furthest from the defect. The atoms described are any hydroxyl's O, the nearest metal to any H on metal and, where electrons are trapped, the nearby metal or pair of metals whose spheres gain most s electrons in r²SCAN. Beside an H, those must also match the metals that hold the electrons in our DFT code. If that leaves no O or no metal, the most changed one is added, which is that within 4 Å whose 1s level the defect moves most, up or down. In, Ga and Zn count as bonded to O within 2.65, 2.35 and 2.5 Å, and to H within 2.45, 2.2 and 2.25, and H to O within 1.3. An initial-state shift can have the wrong sign beside a defect: in our first 450 or so defects, r²SCAN's hole added 0.4 to 1.0 eV at a hydroxyl, and took 0.3 to 1.0 eV from a metal with trapped electrons, 0.2 ± 0.1 from a hydride's metal and 0.1 ± 0.2 from an O beside a vacancy. Beside a charged defect that was alone, with no free carriers, the shifts would be roughly 0.2 eV higher for each positive charge and lower for each negative one, which can be 100% of them, and that isn't added. The few drawn atoms leave the zero of the shifts with a hole unsure by about 0.04 eV, or 8% of a shift of 0.5 eV. In five defects' cells, a cutoff of 600 eV or four k-points moved r²SCAN's shifts by at most 0.01 eV, or 2% of their mean size. Between gases, such shifts were within about 5% of those of PySCF with all electrons, though each metal had only two or three gases. No larger cell was tried, and no second code has repeated a film. Against hydroxyls' measured O 1s shifts in eight crystalline hydroxides and oxyhydroxides, r²SCAN's were 14% (0.16 eV) off on average, mostly too small, which passes our bar of 25%. LAK's and HSE06's were 12% off. In amorphous InGaZnO₄, ZnGa₂O₄ and ZnAl₂O₄, seven separations of O 1s from a metal's line, less the same in that metal's own oxide, were 92% (0.23 eV) off in r²SCAN, which misses that bar, though the sources themselves scatter by 0.1 to 0.3 eV. The shifts of metal–metal bonds in GaSe and InSe had the right sign and were 33% too small, but are too few for a test. No shift at a vacancy or a hydride was checked."], "members": [{"member": "cell 2, site 75, In 6 (5 O and 1 H)", "note": "Its form is of a sort that usually isn't the lowest at this charge.", "r²SCAN": -0.08, "LAK": -0.06, "HSE06": -0.07}, {"member": "cell 4, site 159, In 1 (5 O and 1 H)", "note": "Its form is of a sort that usually isn't the lowest at this charge.", "r²SCAN": -0.44, "LAK": -0.44, "HSE06": -0.49}, {"member": "cell 6, site 126, In 0 (4 O and 1 H)", "note": "Its form leaves a lasting rearrangement of the film. Its form is of a sort that usually isn't the lowest at this charge.", "r²SCAN": -0.27, "LAK": -0.27, "HSE06": -0.31}, {"member": "cell 7, site 161, In 3 (5 O and 1 H)", "note": "Its form leaves a lasting rearrangement of the film. Its form is of a sort that usually isn't the lowest at this charge.", "r²SCAN": 0.12, "LAK": 0.1, "HSE06": 0.1}, {"note": "Its form leaves a lasting rearrangement of the film. Its form lies over another that a wider search found at its site. Its form is of a sort that usually isn't the lowest at this charge."}, {"member": "cell 8, site 91, In 6 (4 O and 1 H)", "note": "Its form is of a sort that usually isn't the lowest at this charge.", "HSE06": 0.17}]}, {"quantity": "the Zn 2p shift of the most changed metal within 4 Å at charge +1, with the hole, in eV", "methods_and_checks": ["Plane-wave PAW DFT in VASP 6.6.1, with the potentials In_d, Ga_d_GW, Zn, O and H, at 450 eV, in a periodic amorphous cell of about 72 metal atoms, made self-consistent at the one k-point (¼, ¼, ¼). Each run begins with a rough one in PBEsol, which in a charged cell gives a BRMIX warning, as it starts from neutral atoms. Every run is a single point at a structure that r²SCAN relaxed in our DFT code, in a cell that a learned potential had quenched. A defect's structure is a minimum from a search about one site. It needn't be the lowest there, nor its charge the stable one. The cell has one defect for about 100 O, and a uniform background cancels any charge. Its O are matched to the perfect film's by the least movement, which also names any vacant site, and a distance from the defect is from the nearest of that site and its H. r²SCAN and LAK are meta-GGAs, and HSE06 is a screened hybrid. A shift is a core electron's binding energy, as XPS sees it, less its element's mean in the perfect cell. An initial-state shift has no hole, and is that of the depth of r²SCAN's 1s level, for the metals too. A shift with the hole comes from the cost in total energy of taking an electron from one atom's O 1s, In 3d, Ga 2p or Zn 2p shell and out of the cell, while the valence electrons relax, without spin, and the atoms and the other core electrons are held. That cost less the 1s level's depth is set against its mean over eight O, or two atoms of that metal, drawn at random from the perfect cell, and the difference is added to the initial-state shift. A defect's cell is aligned with the perfect one on the levels of the half of the atoms that lie furthest from the defect. The atoms described are any hydroxyl's O, the nearest metal to any H on metal and, where electrons are trapped, the nearby metal or pair of metals whose spheres gain most s electrons in r²SCAN. Beside an H, those must also match the metals that hold the electrons in our DFT code. If that leaves no O or no metal, the most changed one is added, which is that within 4 Å whose 1s level the defect moves most, up or down. In, Ga and Zn count as bonded to O within 2.65, 2.35 and 2.5 Å, and to H within 2.45, 2.2 and 2.25, and H to O within 1.3. An initial-state shift can have the wrong sign beside a defect: in our first 450 or so defects, r²SCAN's hole added 0.4 to 1.0 eV at a hydroxyl, and took 0.3 to 1.0 eV from a metal with trapped electrons, 0.2 ± 0.1 from a hydride's metal and 0.1 ± 0.2 from an O beside a vacancy. Beside a charged defect that was alone, with no free carriers, the shifts would be roughly 0.2 eV higher for each positive charge and lower for each negative one, which can be 100% of them, and that isn't added. The few drawn atoms leave the zero of the shifts with a hole unsure by about 0.04 eV, or 8% of a shift of 0.5 eV. In five defects' cells, a cutoff of 600 eV or four k-points moved r²SCAN's shifts by at most 0.01 eV, or 2% of their mean size. Between gases, such shifts were within about 5% of those of PySCF with all electrons, though each metal had only two or three gases. No larger cell was tried, and no second code has repeated a film. Against hydroxyls' measured O 1s shifts in eight crystalline hydroxides and oxyhydroxides, r²SCAN's were 14% (0.16 eV) off on average, mostly too small, which passes our bar of 25%. LAK's and HSE06's were 12% off. In amorphous InGaZnO₄, ZnGa₂O₄ and ZnAl₂O₄, seven separations of O 1s from a metal's line, less the same in that metal's own oxide, were 92% (0.23 eV) off in r²SCAN, which misses that bar, though the sources themselves scatter by 0.1 to 0.3 eV. The shifts of metal–metal bonds in GaSe and InSe had the right sign and were 33% too small, but are too few for a test. No shift at a vacancy or a hydride was checked."], "members": [{"member": "cell 5, site 136, Zn 66 (4 O)", "r²SCAN": 0.03, "LAK": 0.04, "HSE06": 0.06}, {"r²SCAN": 0.96, "LAK": 1.01, "HSE06": 0.99}, {"note": "Its form leaves a lasting rearrangement of the film.", "r²SCAN": -0.27, "LAK": -0.3, "HSE06": -0.27}, {"member": "cell 7, site 89, Zn 61 (4 O)", "note": "Its form leaves a lasting rearrangement of the film.", "r²SCAN": 0.59, "LAK": 0.6}]}]}